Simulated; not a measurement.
{"material": "NiSi on CdZnTe₂(110)", "family": "semiconductors under one contact", "design": {"semiconductor": "CdZnTe2", "face": "(110)", "contact": "NiSi"}, "name": "NiSi on CdZnTe₂(110)", "semiconductor": "CdZnTe2", "semiconductor_face": "(110)", "contact": "NiSi", "contact_structure": "MnP type", "contact_space_group": "Pnma", "spin": "none, so any magnetic order is left out", "terminating_element": null, "segregated_element": null, "method": "Periodic cells of alternating semiconductor and contact, each with two interfaces and its own orientation of the contact, which takes the strain. The learned potential PET-MAD chose each cell's endings and arrangement. Our DFT code then relaxed all but the semiconductor's middle in r²SCAN (PAW, 480 eV). A barrier joins r²SCAN's Fermi level to the bulk's HSE06 band edges through the electrostatic potential in that middle, with spin–orbit coupling in the valence edge. It and the interface energy are means of the cell's two interfaces. The interface energy is against the bulk semiconductor and the strained contact, whose strain energy is the learned potential's, at the chemical potentials given, which are in the middle of any range that is left free, and against the pure element for any added atoms. That with no reservoir has each cell at the potentials that favour it least, of those that the two crystals allow with the difference between the two mixed elements held as given. A relaxation has settled once its forces are under 0.12 eV/Å and the next step promises under 0.03 eV, or once they are under 0.35 eV/Å and two steps have gained under 0.03 eV.", "check_against_measurements": {"summary": "The calculated electron barriers were compared with 84 published values, for cleanly laid metals and a few silicides on 16 semiconductors, and their difference between two semiconductors under one contact was 0.42 eV off (root mean square), or 0.38 eV without two partly finished cases. Diamond, SiC, GaN and ZnO were then set aside, as their barriers had been 0.6 to 1.2 eV off in separate checks of changing the contact, and on the other eleven it was 0.30 eV off, against 0.58 eV for predicting none, with barriers that were 0.16 eV too low on average, and nearly 0.4 eV on ZnS, ZnTe and CdTe. The difference between two contacts on one III–V crystal was worse than predicting none, and so was that between two nitrides or other such compounds on Si or Ge. On Ge, counting a later comparison, six of the seven contacts that were calculated under 0.35 eV measure 0.49 to 0.60. The ordered alloys, InAs, GaSb, AlSb, AlP, BP, BAs, BeTe, CdSe, the polar faces of CdS, compound contacts on any of these but Si and Ge, hole barriers, interface energies and the effect of changing the face are unchecked.", "properties": {"electron barrier": {"bar": "missed, with an error in a change of 0.42 eV, against a bar of 0.40 and 1.50 for predicting no change, once two partly finished cases are counted", "least_change_taken_as_resolved": "0.45 eV"}}, "failed": {"a barrier's change between two contacts on one III–V crystal": "an error in a change of 0.22 eV, against a bar of 0.40 and 0.17 for predicting no change", "a barrier's change between two nitrides or other such compounds on Si or Ge": "an error in a change of 0.36 eV, against a bar of 0.40 and 0.26 for predicting no change"}}, "notes": ["every interface is clean and at 0 K; the search lets the outer 3 to 4 Å of each crystal mix, which for a reactive metal can take up most or all of the contact, as that may be only 11 Å thick", "the search is short and can miss the lowest arrangement, and the barriers have no image lowering or band bending", "the k-mesh is shifted to leave out the zone's centre, so states at a band's very edge aren't sampled; a negative barrier means that the Fermi level lies in the band, and its size is rough", "VASP supplied the band edges' small steps from the k-mesh to the true extrema, and the spin–orbit shift", "the two mixed elements' chemical potentials differ as the energies of formation of CdTe and ZnTe do, or as nearly as the contact allows", "CdZnTe₂ is an ordered crystal, which stands for the alloy with equal parts", "a parent compound's calculated gap is 0.2 to 0.4 eV too narrow, so this crystal's is probably narrower than the real alloy's"], "electron_barrier_eV": 0.62, "hole_barrier_eV": 0.86, "hse06_band_gap_eV": 1.48, "interface_energy_J_per_m2": 1.35, "interface_energy_with_no_reservoir_J_per_m2": 1.65, "values_are": "means over the cells", "cells_without_a_result": 0, "barrier_standard_error_eV": 0.12, "barrier_standard_error_is": "from the difference between a cell's two interfaces", "chemical_potentials_against_the_elements_eV": {"Cd": -0.56, "Zn": -0.56, "Te": -0.56, "Ni": -0.48, "Si": -0.48}, "cells": [{"contact_face": "(111)", "contact_strains_percent": [3.3, -3.4], "area_angstrom2": 114.0, "formula": "Cd28Ni66Si60Te52Zn24", "electron_barrier_eV": 0.52, "hole_barrier_eV": 0.95, "interface_energy_J_per_m2": 1.17, "k_mesh": [4, 2, 1], "largest_force_eV_per_angstrom": 0.071, "relaxation_settled": true, "thickest_mixed_layer_angstrom": 0.0, "contact_atoms": 126, "contact_atoms_over_3.6_angstrom_from_the_semiconductors": 85, "structure_from_the_learned_potential": {"lattice_angstrom": [[4.468, 6.376, 0.0], [-13.403, 6.376, 0.0], [0.983, -1.139, 42.471]], "species": ["Ni", "Ni", "Ni", "Ni", "Ni", "Ni", "Si", "Si", "Si", "Ni", "Ni", "Ni", "Ni", "Ni", "Ni", "Si", "Si", "Si", "Si", "Si", "Si", "Si", "Si", "Si", "Ni", "Ni", "Ni", "Ni", "Ni", "Ni", "Cd", "Cd", "Cd", "Cd", "Te", "Te", "Te", "Te", "Te", "Zn", "Te", "Zn", "Te", "Zn", "Te", "Zn", "Te", "Cd", "Cd", "Te", "Te", "Cd", "Cd", "Te", "Zn", "Te", "Zn", "Te", "Zn", "Te", "Zn", "Te", "Te", "Cd", "Te", "Cd", "Te", "Cd", "Te", "Cd", "Zn", "Te", "Zn", "Te", "Zn", "Te", "Zn", "Te", "Te", "Cd", "Te", "Cd", "Te", "Cd", "Te", "Cd", "Zn", "Te", "Zn", "Te", "Zn", "Te", "Zn", "Te", "Te", "Cd", "Te", "Cd", "Te", "Cd", "Te", "Cd", "Zn", "Te", "Zn", "Te", "Zn", "Te", "Zn", "Te", "Te", "Cd", "Te", "Cd", "Te", "Cd", "Te", "Cd", "Zn", "Te", "Zn", "Te", "Zn", "Zn", "Te", "Te", "Te", "Te", "Te", "Te", "Cd", "Cd", "Cd", "Cd", "Ni", "Ni", "Ni", "Ni", "Ni", "Ni", "Si", "Si", "Si", "Si", "Ni", "Ni", "Ni", "Si", "Si", "Si", "Si", "Si", "Ni", "Ni", "Ni", "Si", "Si", "Si", "Ni", "Ni", "Ni", "Ni", "Ni", "Ni", "Si", "Si", "Si", "Ni", "Ni", "Ni", "Si", "Si", "Si", "Si", "Si", "Si", "Ni", "Ni", "Ni", "Si", "Si", "Si", "Ni", "Ni", "Ni", "Ni", "Ni", "Ni", "Si", "Si", "Si", "Ni", "Ni", "Ni", "Si", "Si", "Si", "Si", "Si", "Si", "Ni", "Ni", "Ni", "Si", "Si", "Si", "Ni", "Ni", "Ni", "Ni", "Ni", "Ni", "Si", "Si", "Si", "Ni", "Ni", "Ni", "Si", "Si", "Si", "Si", "Si", "Si", "Ni", "Ni", "Ni", "Si", "Si", "Si"], "cartesian_positions_angstrom": [[-3.514, 3.051, -18.712], [-4.964, 9.459, -18.642], [-10.954, 9.439, -18.644], [-4.28, 5.656, -18.547], [1.726, 5.615, -18.546], [-10.204, 5.63, -18.489], [-7.917, 11.514, -17.812], [-0.46, 5.159, -17.832], [-6.423, 5.131, -17.752], [-2.101, 6.746, -17.703], [-0.61, 0.375, -17.695], [-8.015, 6.765, -17.65], [-2.674, 9.31, -17.408], [-8.644, 9.308, -17.418], [-1.229, 2.931, -17.415], [-4.172, 7.645, -17.31], [1.76, 7.602, -17.304], [-0.593, 8.368, -17.3], [0.857, 2.04, -17.288], [-10.14, 7.606, -17.265], [-6.53, 8.447, -17.247], [-2.762, 4.628, -17.173], [-8.733, 4.662, -16.99], [-10.204, 11.015, -16.939], [1.062, 4.14, -16.556], [-4.84, 4.079, -16.525], [-6.455, 10.587, -16.362], [-5.745, 6.601, -16.179], [-11.832, 6.623, -16.176], [0.133, 6.573, -16.19], [-2.503, 3.205, -14.861], [-2.228, 9.166, -14.816], [-11.32, 8.973, -14.77], [-6.64, 8.653, -14.581], [-8.575, 11.326, -14.575], [-9.097, 4.48, -14.366], [-0.062, 4.837, -14.337], [-4.971, 5.152, -14.249], [-2.222, 1.57, -12.523], [0.024, 0.069, -12.365], [-2.184, 7.81, -12.35], [-9.024, 6.23, -12.236], [-11.106, 7.864, -12.259], [0.113, 6.407, -12.204], [-6.815, 7.711, -12.044], [-4.434, 6.462, -12.0], [-8.976, 11.401, -10.093], [-2.166, 3.15, -10.152], [-2.208, 9.542, -10.104], [0.021, 4.931, -10.015], [-8.965, 4.816, -10.012], [-11.139, 9.616, -10.01], [-6.822, 9.625, -9.949], [-4.424, 4.852, -9.95], [-8.943, 6.355, -7.806], [-6.718, 7.816, -7.803], [-4.452, 6.386, -7.772], [-2.232, 7.852, -7.84], [-13.418, 6.403, -7.794], [-11.16, 7.841, -7.831], [0.004, 6.394, -7.785], [-2.236, 1.494, -7.858], [-8.936, 4.912, -5.585], [-6.702, 9.564, -5.585], [-4.468, 4.912, -5.585], [-6.702, 3.188, -5.585], [-8.936, 11.288, -5.585], [2.234, 3.188, -5.585], [0.0, 4.912, -5.585], [-2.234, 3.188, -5.585], [-8.936, 6.376, -3.351], [-6.702, 7.841, -3.351], [-4.468, 6.376, -3.351], [-2.234, 7.841, -3.351], [-13.403, 6.376, -3.351], [-11.169, 7.841, -3.351], [0.0, 6.376, -3.351], [-2.234, 1.464, -3.351], [-8.936, 4.912, -1.117], [-6.702, 9.564, -1.117], [-4.468, 4.912, -1.117], [-6.702, 3.188, -1.117], [-8.936, 11.288, -1.117], [2.234, 3.188, -1.117], [0.0, 4.912, -1.117], [-2.234, 3.188, -1.117], [-8.936, 6.376, 1.117], [-6.702, 7.841, 1.117], [-4.468, 6.376, 1.117], [-2.234, 7.841, 1.117], [-13.403, 6.376, 1.117], [-11.169, 7.841, 1.117], [0.0, 6.376, 1.117], [-2.234, 1.464, 1.117], [-8.936, 4.912, 3.351], [-6.702, 9.564, 3.351], [-4.468, 4.912, 3.351], [-6.702, 3.188, 3.351], [-8.936, 11.288, 3.351], [2.234, 3.188, 3.351], [0.0, 4.912, 3.351], [-2.234, 3.188, 3.351], [-8.936, 6.376, 5.585], [-6.702, 7.841, 5.585], [-4.468, 6.376, 5.585], [-2.234, 7.841, 5.585], [-13.403, 6.376, 5.585], [-11.169, 7.841, 5.585], [0.0, 6.376, 5.585], [-2.234, 1.464, 5.585], [-8.882, 4.758, 7.685], [-6.718, 9.538, 7.821], [-4.453, 4.862, 7.796], [-6.625, 3.047, 7.93], [-8.968, 11.216, 7.751], [2.113, 3.306, 7.704], [-0.037, 5.068, 7.911], [-2.166, 3.205, 7.829], [-8.962, 6.391, 9.692], [-11.292, 7.705, 9.728], [-4.438, 6.312, 10.001], [-6.723, 7.754, 10.01], [0.1, 6.545, 10.172], [4.362, 6.2, 9.996], [-2.103, 1.576, 10.175], [-2.269, 7.84, 10.318], [-9.516, 5.124, 11.985], [-4.858, 4.844, 12.179], [-9.044, 11.025, 12.198], [0.421, 4.966, 12.321], [-10.936, 8.074, 12.388], [-6.916, 9.104, 12.437], [-2.667, 9.412, 12.71], [-1.393, 2.534, 12.762], [2.409, 3.874, 13.8], [-3.487, 3.82, 13.982], [-4.958, 10.115, 14.008], [-10.29, 6.281, 14.181], [-4.401, 6.258, 14.222], [1.569, 6.3, 14.227], [-8.01, 12.195, 14.538], [-0.573, 5.809, 14.732], [-6.504, 5.835, 14.799], [-10.182, 8.383, 14.947], [-2.128, 7.484, 15.097], [-0.638, 1.125, 15.063], [-8.086, 7.476, 15.13], [-2.775, 1.979, 15.062], [-4.237, 8.31, 15.081], [0.848, 2.834, 15.076], [-5.106, 2.796, 15.125], [-6.608, 9.15, 15.137], [-7.213, 3.657, 15.374], [-8.739, 10.05, 15.382], [-1.293, 3.678, 15.408], [-2.872, 5.321, 15.513], [3.095, 5.316, 15.487], [-8.815, 5.282, 15.546], [-6.561, 11.185, 16.197], [0.881, 4.807, 16.282], [-5.06, 4.794, 16.307], [-11.761, 7.373, 16.33], [0.12, 7.345, 16.423], [-5.832, 7.354, 16.478], [-8.002, 6.959, 17.325], [-2.04, 6.978, 17.305], [-0.523, 0.605, 17.264], [-9.62, 8.542, 17.415], [-3.664, 8.549, 17.452], [-2.17, 2.158, 17.419], [-8.165, 10.315, 17.594], [-6.695, 3.938, 17.636], [-0.725, 3.926, 17.628], [1.636, 2.976, 17.589], [-5.819, 9.386, 17.635], [-4.329, 2.978, 17.63], [3.09, 4.752, 17.724], [-8.846, 4.765, 17.804], [-2.87, 4.754, 17.752], [1.487, 6.359, 17.947], [-10.462, 6.371, 17.916], [-4.476, 6.359, 17.986], [-0.689, 5.966, 18.754], [-12.614, 5.969, 18.745], [-6.65, 5.97, 18.792], [-7.479, 8.55, 19.022], [-1.533, 8.548, 19.031], [-0.035, 2.165, 19.004], [-9.672, 8.119, 19.694], [-3.722, 8.133, 19.732], [-2.228, 1.738, 19.695], [2.136, 3.342, 19.939], [-5.315, 9.733, 19.982], [-3.817, 3.345, 19.938], [3.568, 5.099, 20.036], [-8.333, 5.106, 20.088], [-2.387, 5.11, 20.045], [0.003, 4.196, 20.117], [-7.451, 10.582, 20.124], [-5.947, 4.2, 20.16], [1.437, 5.949, 20.25], [-10.471, 5.951, 20.236], [-4.521, 5.959, 20.28], [-0.154, 7.545, 20.494], [-12.066, 7.542, 20.478], [-6.116, 7.557, 20.523], [-2.343, 7.132, 21.191], [-0.856, 0.743, 21.174], [-8.309, 7.132, 21.196], [-9.13, 9.701, 21.42], [-3.169, 9.713, 21.451], [-1.683, 3.322, 21.4], [2.115, 2.914, 22.25], [-5.325, 9.306, 22.285], [-3.849, 2.945, 22.236], [0.502, 4.534, 22.402], [-6.932, 10.92, 22.421], [-5.464, 4.556, 22.466], [1.956, 6.29, 22.593], [-9.96, 6.314, 22.627], [-4.007, 6.331, 22.605], [-1.658, 5.353, 22.547], [-9.094, 11.73, 22.551], [-7.614, 5.373, 22.597], [-0.207, 7.128, 22.773], [-12.117, 7.123, 22.753], [-6.157, 7.145, 22.808], [-1.814, 8.713, 22.89], [-0.353, 2.32, 22.875], [-7.8, 8.704, 22.892]]}, "structure_relaxed_in_r2scan": {"lattice_angstrom": [[4.468, 6.376, 0.0], [-13.403, 6.376, 0.0], [0.988, -1.126, 42.468]], "species": ["Ni", "Ni", "Ni", "Ni", "Ni", "Ni", "Si", "Si", "Si", "Ni", "Ni", "Ni", "Ni", "Ni", "Ni", "Si", "Si", "Si", "Si", "Si", "Si", "Si", "Si", "Si", "Ni", "Ni", "Ni", "Ni", "Ni", "Ni", "Cd", "Cd", "Cd", "Cd", "Te", "Te", "Te", "Te", "Te", "Zn", "Te", "Zn", "Te", "Zn", "Te", "Zn", "Te", "Cd", "Cd", "Te", "Te", "Cd", "Cd", "Te", "Zn", "Te", "Zn", "Te", "Zn", "Te", "Zn", "Te", "Te", "Cd", "Te", "Cd", "Te", "Cd", "Te", "Cd", "Zn", "Te", "Zn", "Te", "Zn", "Te", "Zn", "Te", "Te", "Cd", "Te", "Cd", "Te", "Cd", "Te", "Cd", "Zn", "Te", "Zn", "Te", "Zn", "Te", "Zn", "Te", "Te", "Cd", "Te", "Cd", "Te", "Cd", "Te", "Cd", "Zn", "Te", "Zn", "Te", "Zn", "Te", "Zn", "Te", "Te", "Cd", "Te", "Cd", "Te", "Cd", "Te", "Cd", "Zn", "Te", "Zn", "Te", "Zn", "Zn", "Te", "Te", "Te", "Te", "Te", "Te", "Cd", "Cd", "Cd", "Cd", "Ni", "Ni", "Ni", "Ni", "Ni", "Ni", "Si", "Si", "Si", "Si", "Ni", "Ni", "Ni", "Si", "Si", "Si", "Si", "Si", "Ni", "Ni", "Ni", "Si", "Si", "Si", "Ni", "Ni", "Ni", "Ni", "Ni", "Ni", "Si", "Si", "Si", "Ni", "Ni", "Ni", "Si", "Si", "Si", "Si", "Si", "Si", "Ni", "Ni", "Ni", "Si", "Si", "Si", "Ni", "Ni", "Ni", "Ni", "Ni", "Ni", "Si", "Si", "Si", "Ni", "Ni", "Ni", "Si", "Si", "Si", "Si", "Si", "Si", "Ni", "Ni", "Ni", "Si", "Si", "Si", "Ni", "Ni", "Ni", "Ni", "Ni", "Ni", "Si", "Si", "Si", "Ni", "Ni", "Ni", "Si", "Si", "Si", "Si", "Si", "Si", "Ni", "Ni", "Ni", "Si", "Si", "Si"], "cartesian_positions_angstrom": [[-3.518, 3.057, -18.717], [-4.962, 9.454, -18.653], [-10.953, 9.443, -18.649], [-4.28, 5.654, -18.568], [1.726, 5.622, -18.561], [-10.216, 5.63, -18.508], [-7.92, 11.512, -17.834], [-0.458, 5.146, -17.812], [-6.429, 5.129, -17.753], [-2.11, 6.738, -17.732], [-0.633, 0.368, -17.684], [-8.035, 6.761, -17.668], [-2.703, 9.307, -17.428], [-8.664, 9.305, -17.438], [-1.247, 2.926, -17.419], [-4.168, 7.645, -17.288], [1.761, 7.6, -17.252], [-0.61, 8.382, -17.295], [0.833, 2.047, -17.326], [-10.133, 7.594, -17.243], [-6.555, 8.455, -17.246], [-2.763, 4.636, -17.169], [-8.744, 4.667, -16.993], [-10.194, 11.012, -16.916], [1.074, 4.132, -16.562], [-4.829, 4.089, -16.53], [-6.479, 10.6, -16.336], [-5.752, 6.614, -16.204], [-11.862, 6.64, -16.215], [0.104, 6.588, -16.194], [-2.488, 3.175, -14.898], [-2.228, 9.091, -14.873], [-11.332, 8.917, -14.789], [-6.523, 8.605, -14.581], [-8.558, 11.367, -14.581], [-9.065, 4.465, -14.361], [-0.04, 4.854, -14.338], [-5.072, 5.157, -14.265], [-2.201, 1.59, -12.496], [0.033, 0.08, -12.38], [-2.163, 7.772, -12.362], [-9.034, 6.235, -12.252], [-11.102, 7.879, -12.236], [0.161, 6.394, -12.21], [-6.803, 7.694, -12.028], [-4.413, 6.429, -12.024], [-8.965, 11.411, -10.08], [-2.165, 3.16, -10.154], [-2.218, 9.528, -10.149], [0.028, 4.936, -10.002], [-8.964, 4.815, -10.009], [-11.131, 9.629, -10.01], [-6.821, 9.624, -9.972], [-4.431, 4.842, -9.947], [-8.936, 6.357, -7.818], [-6.714, 7.824, -7.798], [-4.452, 6.387, -7.787], [-2.232, 7.86, -7.842], [-13.413, 6.408, -7.799], [-11.153, 7.846, -7.822], [0.004, 6.4, -7.789], [-2.232, 1.499, -7.848], [-8.936, 4.912, -5.585], [-6.702, 9.564, -5.585], [-4.468, 4.912, -5.585], [-6.702, 3.188, -5.585], [-8.936, 11.288, -5.585], [2.234, 3.188, -5.585], [0.0, 4.912, -5.585], [-2.234, 3.188, -5.585], [-8.936, 6.376, -3.351], [-6.702, 7.841, -3.351], [-4.468, 6.376, -3.351], [-2.234, 7.841, -3.351], [-13.403, 6.376, -3.351], [-11.169, 7.841, -3.351], [0.0, 6.376, -3.351], [-2.234, 1.464, -3.351], [-8.936, 4.912, -1.117], [-6.702, 9.564, -1.117], [-4.468, 4.912, -1.117], [-6.702, 3.188, -1.117], [-8.936, 11.288, -1.117], [2.234, 3.188, -1.117], [0.0, 4.912, -1.117], [-2.234, 3.188, -1.117], [-8.936, 6.376, 1.117], [-6.702, 7.841, 1.117], [-4.468, 6.376, 1.117], [-2.234, 7.841, 1.117], [-13.403, 6.376, 1.117], [-11.169, 7.841, 1.117], [0.0, 6.376, 1.117], [-2.234, 1.464, 1.117], [-8.936, 4.912, 3.351], [-6.702, 9.564, 3.351], [-4.468, 4.912, 3.351], [-6.702, 3.188, 3.351], [-8.936, 11.288, 3.351], [2.234, 3.188, 3.351], [0.0, 4.912, 3.351], [-2.234, 3.188, 3.351], [-8.936, 6.376, 5.585], [-6.702, 7.841, 5.585], [-4.468, 6.376, 5.585], [-2.234, 7.841, 5.585], [-13.403, 6.376, 5.585], [-11.169, 7.841, 5.585], [0.0, 6.376, 5.585], [-2.234, 1.464, 5.585], [-8.882, 4.764, 7.686], [-6.714, 9.533, 7.851], [-4.44, 4.854, 7.776], [-6.626, 3.051, 7.947], [-8.958, 11.217, 7.744], [2.119, 3.311, 7.716], [-0.025, 5.074, 7.902], [-2.151, 3.201, 7.84], [-8.954, 6.387, 9.717], [-11.285, 7.712, 9.722], [-4.38, 6.305, 9.986], [-6.69, 7.715, 9.993], [0.132, 6.558, 10.179], [4.371, 6.178, 10.024], [-2.071, 1.582, 10.174], [-2.232, 7.854, 10.314], [-9.634, 5.151, 11.982], [-4.783, 4.865, 12.155], [-9.032, 10.957, 12.214], [0.451, 4.981, 12.336], [-10.957, 8.056, 12.398], [-6.873, 9.027, 12.439], [-2.645, 9.455, 12.728], [-1.399, 2.558, 12.79], [2.412, 3.872, 13.796], [-3.484, 3.797, 13.993], [-4.947, 10.106, 13.98], [-10.318, 6.28, 14.205], [-4.464, 6.23, 14.244], [1.501, 6.295, 14.278], [-8.027, 12.196, 14.517], [-0.618, 5.792, 14.753], [-6.542, 5.824, 14.808], [-10.181, 8.384, 14.957], [-2.132, 7.483, 15.129], [-0.634, 1.129, 15.07], [-8.091, 7.486, 15.143], [-2.767, 1.975, 15.07], [-4.234, 8.298, 15.025], [0.844, 2.827, 15.059], [-5.108, 2.785, 15.11], [-6.618, 9.153, 15.1], [-7.21, 3.66, 15.375], [-8.745, 10.072, 15.376], [-1.279, 3.688, 15.424], [-2.915, 5.313, 15.524], [3.069, 5.328, 15.496], [-8.841, 5.272, 15.534], [-6.576, 11.175, 16.209], [0.861, 4.797, 16.3], [-5.079, 4.78, 16.328], [-11.758, 7.363, 16.333], [0.12, 7.33, 16.419], [-5.835, 7.352, 16.463], [-8.007, 6.952, 17.309], [-2.03, 6.978, 17.307], [-0.524, 0.606, 17.258], [-9.62, 8.547, 17.406], [-3.665, 8.541, 17.419], [-2.166, 2.158, 17.409], [-8.185, 10.315, 17.587], [-6.706, 3.922, 17.643], [-0.737, 3.925, 17.651], [1.632, 2.962, 17.588], [-5.822, 9.376, 17.615], [-4.338, 2.959, 17.622], [3.061, 4.751, 17.754], [-8.862, 4.756, 17.814], [-2.887, 4.744, 17.769], [1.482, 6.366, 17.952], [-10.453, 6.374, 17.914], [-4.473, 6.358, 17.972], [-0.684, 5.968, 18.765], [-12.6, 5.971, 18.724], [-6.639, 5.972, 18.766], [-7.467, 8.533, 19.004], [-1.53, 8.535, 19.042], [-0.026, 2.153, 19.01], [-9.673, 8.134, 19.682], [-3.732, 8.144, 19.706], [-2.227, 1.743, 19.684], [2.135, 3.349, 19.945], [-5.323, 9.74, 19.982], [-3.814, 3.342, 19.926], [3.58, 5.117, 20.043], [-8.325, 5.121, 20.084], [-2.384, 5.113, 20.049], [-0.006, 4.186, 20.135], [-7.466, 10.566, 20.108], [-5.952, 4.192, 20.153], [1.44, 5.948, 20.257], [-10.475, 5.95, 20.222], [-4.522, 5.956, 20.268], [-0.154, 7.54, 20.501], [-12.068, 7.536, 20.484], [-6.121, 7.549, 20.522], [-2.358, 7.147, 21.179], [-0.872, 0.761, 21.176], [-8.322, 7.15, 21.187], [-9.147, 9.707, 21.437], [-3.175, 9.711, 21.441], [-1.698, 3.316, 21.416], [2.101, 2.921, 22.253], [-5.322, 9.302, 22.277], [-3.861, 2.949, 22.23], [0.516, 4.551, 22.403], [-6.9, 10.921, 22.371], [-5.453, 4.568, 22.444], [1.964, 6.308, 22.606], [-9.956, 6.33, 22.626], [-4.004, 6.342, 22.601], [-1.651, 5.362, 22.533], [-9.074, 11.737, 22.557], [-7.605, 5.383, 22.592], [-0.208, 7.136, 22.776], [-12.117, 7.125, 22.744], [-6.153, 7.151, 22.819], [-1.816, 8.728, 22.888], [-0.354, 2.318, 22.884], [-7.798, 8.709, 22.888]]}}, {"contact_face": "(100)", "contact_strains_percent": [7.0, -4.8], "area_angstrom2": 114.0, "formula": "Cd24Ni84Si72Te55Zn28", "electron_barrier_eV": 0.68, "hole_barrier_eV": 0.8, "interface_energy_J_per_m2": 1.48, "rough_electron_barriers_at_the_semiconductors_upper_and_lower_faces_from_the_field_in_its_middle_eV": [1.13, 0.23], "k_mesh": [4, 2, 1], "largest_force_eV_per_angstrom": 0.063, "relaxation_settled": true, "thickest_mixed_layer_angstrom": 0.0, "contact_atoms": 156, "contact_atoms_over_3.6_angstrom_from_the_semiconductors": 114, "structure_from_the_learned_potential": {"lattice_angstrom": [[0.0, 6.376, 0.0], [-17.871, 0.0, 0.0], [-6.066, 1.92, 45.59]], "species": ["Ni", "Ni", "Ni", "Ni", "Ni", "Ni", "Ni", "Ni", "Ni", "Ni", "Ni", "Ni", "Si", "Si", "Si", "Si", "Si", "Si", "Si", "Si", "Si", "Si", "Si", "Si", "Ni", "Ni", "Ni", "Ni", "Ni", "Ni", "Ni", "Ni", "Ni", "Ni", "Ni", "Ni", "Te", "Te", "Zn", "Te", "Te", "Zn", "Zn", "Zn", "Te", "Te", "Te", "Cd", "Te", "Te", "Te", "Cd", "Cd", "Cd", "Zn", "Te", "Zn", "Te", "Zn", "Te", "Zn", "Te", "Te", "Cd", "Te", "Cd", "Te", "Cd", "Te", "Cd", "Zn", "Te", "Zn", "Te", "Zn", "Te", "Zn", "Te", "Te", "Cd", "Te", "Cd", "Te", "Cd", "Te", "Cd", "Zn", "Te", "Zn", "Te", "Zn", "Te", "Zn", "Te", "Te", "Cd", "Te", "Cd", "Te", "Cd", "Te", "Cd", "Zn", "Te", "Zn", "Te", "Zn", "Te", "Zn", "Te", "Te", "Cd", "Te", "Cd", "Te", "Cd", "Te", "Cd", "Zn", "Te", "Zn", "Zn", "Zn", "Te", "Te", "Te", "Cd", "Cd", "Te", "Te", "Te", "Te", "Cd", "Te", "Te", "Te", "Zn", "Cd", "Zn", "Te", "Te", "Zn", "Zn", "Ni", "Ni", "Ni", "Ni", "Ni", "Ni", "Ni", "Ni", "Ni", "Ni", "Ni", "Ni", "Si", "Si", "Si", "Si", "Si", "Si", "Si", "Si", "Si", "Si", "Si", "Si", "Ni", "Ni", "Ni", "Ni", "Ni", "Ni", "Ni", "Ni", "Ni", "Ni", "Ni", "Ni", "Si", "Si", "Si", "Si", "Si", "Si", "Si", "Si", "Si", "Si", "Si", "Si", "Ni", "Ni", "Ni", "Ni", "Ni", "Ni", "Ni", "Ni", "Ni", "Ni", "Ni", "Ni", "Si", "Si", "Si", "Si", "Si", "Si", "Si", "Si", "Si", "Si", "Si", "Si", "Ni", "Ni", "Ni", "Ni", "Ni", "Ni", "Ni", "Ni", "Ni", "Ni", "Ni", "Ni", "Si", "Si", "Si", "Si", "Si", "Si", "Si", "Si", "Si", "Si", "Si", "Si", "Ni", "Ni", "Ni", "Ni", "Ni", "Ni", "Ni", "Ni", "Ni", "Ni", "Ni", "Ni", "Si", "Si", "Si", "Si", "Si", "Si", "Si", "Si", "Si", "Si", "Si", "Si"], "cartesian_positions_angstrom": [[-13.564, 4.392, -16.838], [-1.638, 4.339, -16.83], [-13.548, 1.257, -16.818], [-3.994, 5.978, -16.832], [-7.615, 1.215, -16.798], [-1.632, 1.271, -16.803], [-7.652, 4.335, -16.758], [-15.91, 6.05, -16.764], [-4.007, 2.782, -16.777], [-9.925, 2.837, -16.724], [-9.924, 5.98, -16.717], [-15.86, 2.778, -16.704], [-6.203, 5.935, -15.92], [-12.154, 6.017, -15.859], [-0.306, 5.982, -15.838], [-12.181, 2.836, -15.803], [-0.191, 2.824, -15.768], [-6.292, 2.764, -15.733], [-3.275, 4.375, -15.241], [-3.279, 1.195, -15.227], [-15.121, 4.493, -15.139], [-15.056, 1.176, -15.074], [-9.11, 1.183, -15.062], [-9.185, 4.4, -14.963], [-12.909, 4.522, -14.381], [-4.557, 5.963, -14.361], [-1.064, 4.393, -14.333], [-10.573, 2.735, -14.294], [-16.548, 6.039, -14.299], [-12.85, 1.145, -14.278], [-1.028, 1.216, -14.284], [-6.907, 0.89, -14.26], [-6.898, 4.546, -14.245], [-4.629, 2.792, -14.248], [-10.623, 6.032, -14.195], [-16.427, 2.875, -14.169], [-14.111, 2.871, -12.949], [-2.523, 5.993, -12.878], [-8.519, 5.858, -12.822], [-2.5, 2.798, -12.83], [-6.63, 2.664, -12.594], [-17.279, 4.581, -12.539], [-12.55, 5.81, -12.432], [-5.869, 5.83, -12.388], [-17.087, 1.161, -12.34], [-10.664, 1.433, -12.207], [-8.93, 5.012, -10.137], [-15.484, 2.984, -10.164], [-4.672, 5.078, -10.016], [-13.393, 4.999, -10.014], [-17.802, 4.664, -9.926], [-11.15, 3.294, -9.956], [-2.412, 3.345, -9.925], [-6.794, 3.256, -9.763], [-13.356, 0.015, -7.761], [-15.595, 1.435, -7.847], [-8.98, -0.038, -7.825], [-11.156, 1.485, -7.819], [-4.488, 0.042, -7.746], [-6.747, 1.415, -7.754], [-17.826, -0.006, -7.817], [-2.24, 1.446, -7.871], [-13.403, 4.912, -5.585], [-15.637, 3.188, -5.585], [-8.936, 4.912, -5.585], [-11.169, 3.188, -5.585], [-4.468, 4.912, -5.585], [-6.702, 3.188, -5.585], [-17.871, 4.912, -5.585], [-2.234, 3.188, -5.585], [-13.403, 0.0, -3.351], [-15.637, 1.464, -3.351], [-8.936, 0.0, -3.351], [-11.169, 1.464, -3.351], [-4.468, 0.0, -3.351], [-6.702, 1.464, -3.351], [-17.871, 0.0, -3.351], [-2.234, 1.464, -3.351], [-13.403, 4.912, -1.117], [-15.637, 3.188, -1.117], [-8.936, 4.912, -1.117], [-11.169, 3.188, -1.117], [-4.468, 4.912, -1.117], [-6.702, 3.188, -1.117], [-17.871, 4.912, -1.117], [-2.234, 3.188, -1.117], [-13.403, 0.0, 1.117], [-15.637, 1.464, 1.117], [-8.936, 0.0, 1.117], [-11.169, 1.464, 1.117], [-4.468, 0.0, 1.117], [-6.702, 1.464, 1.117], [-17.871, 0.0, 1.117], [-2.234, 1.464, 1.117], [-13.403, 4.912, 3.351], [-15.637, 3.188, 3.351], [-8.936, 4.912, 3.351], [-11.169, 3.188, 3.351], [-4.468, 4.912, 3.351], [-6.702, 3.188, 3.351], [-17.871, 4.912, 3.351], [-2.234, 3.188, 3.351], [-13.403, 0.0, 5.585], [-15.637, 1.464, 5.585], [-8.936, 0.0, 5.585], [-11.169, 1.464, 5.585], [-4.468, 0.0, 5.585], [-6.702, 1.464, 5.585], [-17.871, 0.0, 5.585], [-2.234, 1.464, 5.585], [-13.446, 4.853, 7.77], [-15.649, 3.035, 7.965], [-8.918, 4.914, 7.813], [-11.166, 3.203, 7.814], [-4.512, 4.934, 7.813], [-6.719, 3.142, 7.86], [-17.813, 4.918, 7.781], [-2.211, 3.28, 7.757], [-4.643, 0.281, 9.848], [-11.185, 1.287, 9.921], [-8.784, 0.093, 9.989], [-17.759, 0.066, 9.997], [-13.591, -0.043, 9.97], [-2.247, 1.456, 9.929], [-6.763, 1.732, 10.257], [-15.625, 1.533, 10.333], [-2.41, 3.603, 11.656], [-10.988, 3.29, 11.788], [-17.653, 4.502, 11.82], [-13.549, 4.487, 12.021], [-4.346, 5.513, 12.282], [-8.943, 5.102, 12.353], [-6.532, 4.627, 13.913], [-0.454, 1.47, 14.099], [-11.891, 1.615, 14.171], [-6.701, 1.544, 14.241], [-12.269, 4.814, 14.275], [-15.163, 3.22, 14.289], [-0.342, 4.847, 14.286], [-15.243, 0.021, 14.646], [-3.434, 3.074, 14.701], [-3.339, 6.306, 14.71], [-9.43, 6.22, 14.788], [-1.162, 3.13, 15.959], [-13.023, 0.028, 16.01], [-12.93, 3.061, 16.039], [-1.144, 6.334, 16.017], [-7.107, 6.209, 16.044], [-16.665, 1.616, 16.042], [-4.833, 1.461, 16.065], [-7.095, 3.194, 16.083], [-16.572, 4.723, 16.098], [-4.768, 4.731, 16.109], [-10.825, 4.706, 16.198], [-10.644, 1.542, 16.248], [-8.597, 4.7, 16.828], [-8.454, 1.528, 16.885], [-14.324, 4.693, 16.884], [-2.531, 4.766, 16.88], [-14.447, 1.598, 16.903], [-2.564, 1.509, 16.908], [-17.4, 3.186, 17.56], [-17.359, 6.316, 17.572], [-5.496, 6.268, 17.615], [-5.49, 3.148, 17.618], [-11.442, 6.311, 17.645], [-11.392, 3.126, 17.705], [-1.757, 3.14, 18.487], [-13.668, 6.344, 18.52], [-7.718, 6.28, 18.534], [-7.72, 3.154, 18.543], [-1.737, 6.322, 18.52], [-13.638, 3.119, 18.55], [-16.01, 1.566, 18.558], [-4.119, 1.541, 18.576], [-15.954, 4.734, 18.574], [-4.064, 4.704, 18.609], [-10.022, 1.494, 18.645], [-10.035, 4.755, 18.652], [-12.27, 1.528, 19.543], [-6.351, 1.528, 19.493], [-0.358, 1.552, 19.47], [-12.282, 4.739, 19.535], [-6.318, 4.718, 19.529], [-0.351, 4.726, 19.485], [-9.294, 3.125, 20.184], [-3.328, 3.118, 20.162], [-15.25, 3.138, 20.164], [-9.269, 6.312, 20.214], [-3.333, 6.322, 20.154], [-15.259, 6.334, 20.154], [-13.033, 3.134, 21.11], [-7.065, 3.115, 21.104], [-1.105, 3.129, 21.075], [-13.037, 6.319, 21.106], [-7.058, 6.322, 21.108], [-1.105, 6.329, 21.074], [-10.676, 1.53, 21.177], [-4.731, 1.532, 21.136], [-16.65, 1.547, 21.13], [-10.679, 4.722, 21.178], [-4.713, 4.724, 21.152], [-16.642, 4.732, 21.134], [-14.433, 1.538, 22.061], [-8.454, 1.535, 22.091], [-2.502, 1.539, 22.055], [-14.428, 4.726, 22.072], [-8.45, 4.717, 22.088], [-2.489, 4.73, 22.058], [-11.442, 3.126, 22.748], [-5.469, 3.128, 22.735], [-17.397, 3.137, 22.729], [-11.447, 6.314, 22.75], [-5.463, 6.321, 22.74], [-17.398, 6.326, 22.727], [-13.674, 3.118, 23.658], [-7.694, 3.127, 23.666], [-1.749, 3.132, 23.65], [-13.677, 6.322, 23.658], [-7.691, 6.315, 23.667], [-1.75, 6.328, 23.652], [-10.05, 1.53, 23.726], [-4.077, 1.544, 23.712], [-16.011, 1.54, 23.709], [-10.052, 4.721, 23.724], [-4.074, 4.724, 23.709], [-16.013, 4.732, 23.71], [-12.281, 1.528, 24.642], [-6.303, 1.534, 24.644], [-0.359, 1.543, 24.631], [-12.293, 4.718, 24.632], [-6.297, 4.723, 24.63], [-0.366, 4.732, 24.631], [-9.294, 3.119, 25.302], [-3.325, 3.134, 25.305], [-15.261, 3.127, 25.301], [-9.285, 6.314, 25.301], [-3.333, 6.328, 25.303], [-15.27, 6.322, 25.305], [-13.05, 3.116, 26.214], [-7.06, 3.138, 26.221], [-1.096, 3.136, 26.221], [-13.052, 6.308, 26.218], [-7.051, 6.305, 26.226], [-1.107, 6.332, 26.222], [-10.684, 1.519, 26.269], [-4.718, 1.546, 26.284], [-16.648, 1.549, 26.277], [-10.696, 4.72, 26.267], [-4.717, 4.731, 26.279], [-16.65, 4.715, 26.276], [-14.43, 1.516, 27.228], [-8.424, 1.535, 27.201], [-2.496, 1.556, 27.212], [-14.439, 4.713, 27.2], [-8.476, 4.718, 27.174], [-2.504, 4.731, 27.192], [-11.466, 3.132, 27.842], [-5.484, 3.162, 27.872], [-17.368, 3.146, 27.887], [-11.477, 6.279, 27.851], [-5.443, 6.311, 27.878], [-17.375, 6.322, 27.863]]}, "structure_relaxed_in_r2scan": {"lattice_angstrom": [[0.0, 6.376, 0.0], [-17.871, 0.0, 0.0], [-6.071, 1.92, 45.629]], "species": ["Ni", "Ni", "Ni", "Ni", "Ni", "Ni", "Ni", "Ni", "Ni", "Ni", "Ni", "Ni", "Si", "Si", "Si", "Si", "Si", "Si", "Si", "Si", "Si", "Si", "Si", "Si", "Ni", "Ni", "Ni", "Ni", "Ni", "Ni", "Ni", "Ni", "Ni", "Ni", "Ni", "Ni", "Te", "Te", "Zn", "Te", "Te", "Zn", "Zn", "Zn", "Te", "Te", "Te", "Cd", "Te", "Te", "Te", "Cd", "Cd", "Cd", "Zn", "Te", "Zn", "Te", "Zn", "Te", "Zn", "Te", "Te", "Cd", "Te", "Cd", "Te", "Cd", "Te", "Cd", "Zn", "Te", "Zn", "Te", "Zn", "Te", "Zn", "Te", "Te", "Cd", "Te", "Cd", "Te", "Cd", "Te", "Cd", "Zn", "Te", "Zn", "Te", "Zn", "Te", "Zn", "Te", "Te", "Cd", "Te", "Cd", "Te", "Cd", "Te", "Cd", "Zn", "Te", "Zn", "Te", "Zn", "Te", "Zn", "Te", "Te", "Cd", "Te", "Cd", "Te", "Cd", "Te", "Cd", "Zn", "Te", "Zn", "Zn", "Zn", "Te", "Te", "Te", "Cd", "Cd", "Te", "Te", "Te", "Te", "Cd", "Te", "Te", "Te", "Zn", "Cd", "Zn", "Te", "Te", "Zn", "Zn", "Ni", "Ni", "Ni", "Ni", "Ni", "Ni", "Ni", "Ni", "Ni", "Ni", "Ni", "Ni", "Si", "Si", "Si", "Si", "Si", "Si", "Si", "Si", "Si", "Si", "Si", "Si", "Ni", "Ni", "Ni", "Ni", "Ni", "Ni", "Ni", "Ni", "Ni", "Ni", "Ni", "Ni", "Si", "Si", "Si", "Si", "Si", "Si", "Si", "Si", "Si", "Si", "Si", "Si", "Ni", "Ni", "Ni", "Ni", "Ni", "Ni", "Ni", "Ni", "Ni", "Ni", "Ni", "Ni", "Si", "Si", "Si", "Si", "Si", "Si", "Si", "Si", "Si", "Si", "Si", "Si", "Ni", "Ni", "Ni", "Ni", "Ni", "Ni", "Ni", "Ni", "Ni", "Ni", "Ni", "Ni", "Si", "Si", "Si", "Si", "Si", "Si", "Si", "Si", "Si", "Si", "Si", "Si", "Ni", "Ni", "Ni", "Ni", "Ni", "Ni", "Ni", "Ni", "Ni", "Ni", "Ni", "Ni", "Si", "Si", "Si", "Si", "Si", "Si", "Si", "Si", "Si", "Si", "Si", "Si"], "cartesian_positions_angstrom": [[-13.554, 4.396, -16.845], [-1.635, 4.355, -16.828], [-13.559, 1.266, -16.821], [-3.983, 5.953, -16.854], [-7.614, 1.224, -16.787], [-1.634, 1.244, -16.801], [-7.651, 4.327, -16.75], [-15.895, 6.037, -16.773], [-3.98, 2.794, -16.794], [-9.925, 2.828, -16.737], [-9.912, 6.008, -16.729], [-15.859, 2.789, -16.718], [-6.218, 5.931, -15.915], [-12.147, 6.028, -15.864], [-0.301, 5.978, -15.826], [-12.181, 2.836, -15.778], [-0.188, 2.808, -15.787], [-6.287, 2.763, -15.713], [-3.277, 4.366, -15.229], [-3.303, 1.184, -15.241], [-15.098, 4.515, -15.132], [-15.092, 1.19, -15.066], [-9.115, 1.197, -15.027], [-9.204, 4.417, -14.947], [-12.901, 4.531, -14.39], [-4.573, 5.947, -14.381], [-1.075, 4.363, -14.325], [-10.568, 2.756, -14.29], [-16.55, 6.016, -14.293], [-12.893, 1.145, -14.303], [-1.044, 1.211, -14.274], [-6.891, 0.901, -14.263], [-6.901, 4.533, -14.244], [-4.619, 2.78, -14.25], [-10.638, 6.038, -14.19], [-16.425, 2.937, -14.176], [-14.103, 2.88, -12.944], [-2.536, 5.969, -12.925], [-8.506, 5.873, -12.845], [-2.509, 2.762, -12.837], [-6.6, 2.658, -12.585], [-17.286, 4.598, -12.514], [-12.584, 5.872, -12.448], [-5.87, 5.808, -12.396], [-17.074, 1.162, -12.361], [-10.593, 1.439, -12.201], [-8.933, 5.004, -10.132], [-15.438, 2.999, -10.164], [-4.66, 5.073, -10.003], [-13.385, 5.044, -10.018], [-17.797, 4.628, -9.916], [-11.171, 3.307, -9.982], [-2.418, 3.314, -9.947], [-6.796, 3.269, -9.756], [-13.34, 0.027, -7.754], [-15.584, 1.437, -7.84], [-8.984, -0.049, -7.834], [-11.145, 1.5, -7.827], [-4.484, 0.041, -7.75], [-6.748, 1.412, -7.753], [-17.813, -0.012, -7.837], [-2.228, 1.44, -7.872], [-13.403, 4.912, -5.585], [-15.637, 3.188, -5.585], [-8.936, 4.912, -5.585], [-11.169, 3.188, -5.585], [-4.468, 4.912, -5.585], [-6.702, 3.188, -5.585], [-17.871, 4.912, -5.585], [-2.234, 3.188, -5.585], [-13.403, 0.0, -3.351], [-15.637, 1.464, -3.351], [-8.936, 0.0, -3.351], [-11.169, 1.464, -3.351], [-4.468, 0.0, -3.351], [-6.702, 1.464, -3.351], [-17.871, 0.0, -3.351], [-2.234, 1.464, -3.351], [-13.403, 4.912, -1.117], [-15.637, 3.188, -1.117], [-8.936, 4.912, -1.117], [-11.169, 3.188, -1.117], [-4.468, 4.912, -1.117], [-6.702, 3.188, -1.117], [-17.871, 4.912, -1.117], [-2.234, 3.188, -1.117], [-13.403, 0.0, 1.117], [-15.637, 1.464, 1.117], [-8.936, 0.0, 1.117], [-11.169, 1.464, 1.117], [-4.468, 0.0, 1.117], [-6.702, 1.464, 1.117], [-17.871, 0.0, 1.117], [-2.234, 1.464, 1.117], [-13.403, 4.912, 3.351], [-15.637, 3.188, 3.351], [-8.936, 4.912, 3.351], [-11.169, 3.188, 3.351], [-4.468, 4.912, 3.351], [-6.702, 3.188, 3.351], [-17.871, 4.912, 3.351], [-2.234, 3.188, 3.351], [-13.403, 0.0, 5.585], [-15.637, 1.464, 5.585], [-8.936, 0.0, 5.585], [-11.169, 1.464, 5.585], [-4.468, 0.0, 5.585], [-6.702, 1.464, 5.585], [-17.871, 0.0, 5.585], [-2.234, 1.464, 5.585], [-13.449, 4.861, 7.774], [-15.648, 3.046, 7.958], [-8.926, 4.912, 7.807], [-11.179, 3.201, 7.822], [-4.516, 4.93, 7.802], [-6.729, 3.146, 7.851], [-17.812, 4.92, 7.772], [-2.21, 3.287, 7.753], [-4.658, 0.292, 9.818], [-11.183, 1.287, 9.924], [-8.774, 0.102, 9.971], [-17.76, 0.079, 9.985], [-13.592, -0.034, 9.988], [-2.256, 1.454, 9.905], [-6.765, 1.748, 10.246], [-15.63, 1.542, 10.317], [-2.431, 3.617, 11.604], [-10.961, 3.279, 11.789], [-17.67, 4.494, 11.78], [-13.533, 4.471, 12.011], [-4.349, 5.518, 12.253], [-8.952, 5.116, 12.34], [-6.526, 4.639, 13.932], [-0.503, 1.445, 14.138], [-11.948, 1.604, 14.182], [-6.701, 1.534, 14.286], [-12.245, 4.835, 14.264], [-15.148, 3.196, 14.315], [-0.312, 4.847, 14.246], [-15.22, -0.003, 14.626], [-3.441, 3.069, 14.686], [-3.363, 6.304, 14.687], [-9.415, 6.213, 14.772], [-1.162, 3.206, 15.95], [-13.035, -0.042, 16.027], [-12.933, 3.107, 16.035], [-1.134, 6.295, 16.02], [-7.079, 6.179, 16.055], [-16.668, 1.578, 16.028], [-4.789, 1.455, 16.07], [-7.104, 3.228, 16.087], [-16.596, 4.723, 16.096], [-4.754, 4.73, 16.119], [-10.783, 4.716, 16.19], [-10.645, 1.546, 16.21], [-8.577, 4.716, 16.844], [-8.432, 1.522, 16.828], [-14.361, 4.668, 16.863], [-2.545, 4.777, 16.886], [-14.418, 1.594, 16.878], [-2.517, 1.512, 16.887], [-17.399, 3.168, 17.558], [-17.36, 6.316, 17.576], [-5.481, 6.273, 17.615], [-5.498, 3.141, 17.597], [-11.428, 6.306, 17.625], [-11.393, 3.132, 17.684], [-1.76, 3.133, 18.494], [-13.673, 6.324, 18.517], [-7.719, 6.312, 18.536], [-7.72, 3.122, 18.553], [-1.743, 6.324, 18.526], [-13.651, 3.131, 18.546], [-15.998, 1.564, 18.547], [-4.101, 1.55, 18.567], [-15.966, 4.727, 18.566], [-4.075, 4.688, 18.608], [-10.016, 1.503, 18.609], [-10.034, 4.746, 18.652], [-12.28, 1.529, 19.527], [-6.349, 1.531, 19.507], [-0.365, 1.553, 19.487], [-12.289, 4.734, 19.546], [-6.341, 4.716, 19.52], [-0.368, 4.724, 19.503], [-9.306, 3.119, 20.19], [-3.336, 3.12, 20.178], [-15.257, 3.131, 20.174], [-9.286, 6.323, 20.21], [-3.342, 6.322, 20.16], [-15.262, 6.331, 20.161], [-13.014, 3.117, 21.123], [-7.056, 3.126, 21.116], [-1.096, 3.134, 21.1], [-13.02, 6.33, 21.113], [-7.056, 6.31, 21.108], [-1.092, 6.332, 21.096], [-10.697, 1.53, 21.172], [-4.741, 1.525, 21.137], [-16.657, 1.538, 21.137], [-10.689, 4.721, 21.18], [-4.732, 4.73, 21.147], [-16.648, 4.734, 21.134], [-14.424, 1.534, 22.072], [-8.451, 1.533, 22.087], [-2.493, 1.538, 22.064], [-14.408, 4.725, 22.071], [-8.446, 4.715, 22.087], [-2.485, 4.735, 22.063], [-11.428, 3.122, 22.76], [-5.452, 3.129, 22.742], [-17.384, 3.136, 22.744], [-11.435, 6.316, 22.761], [-5.462, 6.322, 22.749], [-17.384, 6.322, 22.745], [-13.678, 3.123, 23.676], [-7.702, 3.123, 23.681], [-1.756, 3.14, 23.667], [-13.682, 6.314, 23.679], [-7.704, 6.32, 23.683], [-1.759, 6.325, 23.677], [-10.041, 1.526, 23.736], [-4.07, 1.536, 23.72], [-16.004, 1.542, 23.722], [-10.042, 4.72, 23.718], [-4.072, 4.734, 23.713], [-16.001, 4.726, 23.711], [-12.295, 1.528, 24.643], [-6.312, 1.534, 24.643], [-0.37, 1.546, 24.641], [-12.3, 4.716, 24.639], [-6.315, 4.721, 24.64], [-0.371, 4.735, 24.642], [-9.301, 3.125, 25.316], [-3.333, 3.135, 25.32], [-15.263, 3.133, 25.324], [-9.302, 6.303, 25.316], [-3.341, 6.331, 25.327], [-15.274, 6.319, 25.324], [-13.031, 3.116, 26.235], [-7.052, 3.125, 26.249], [-1.088, 3.141, 26.242], [-13.042, 6.311, 26.24], [-7.045, 6.311, 26.255], [-1.095, 6.337, 26.251], [-10.695, 1.524, 26.275], [-4.735, 1.55, 26.286], [-16.654, 1.547, 26.286], [-10.709, 4.709, 26.272], [-4.729, 4.729, 26.287], [-16.66, 4.724, 26.291], [-14.412, 1.525, 27.258], [-8.423, 1.529, 27.215], [-2.485, 1.562, 27.234], [-14.428, 4.711, 27.227], [-8.456, 4.714, 27.198], [-2.495, 4.735, 27.215], [-11.451, 3.128, 27.872], [-5.469, 3.154, 27.895], [-17.366, 3.152, 27.909], [-11.468, 6.275, 27.864], [-5.437, 6.317, 27.895], [-17.356, 6.331, 27.892]]}}, {"contact_face": "(111)", "contact_strains_percent": [4.1, -4.1], "area_angstrom2": 114.0, "formula": "Cd28Ni67Si60Te52Zn25", "electron_barrier_eV": 0.61, "hole_barrier_eV": 0.86, "interface_energy_J_per_m2": 1.39, "rough_electron_barriers_at_the_semiconductors_upper_and_lower_faces_from_the_field_in_its_middle_eV": [0.56, 0.67], "k_mesh": [4, 2, 1], "largest_force_eV_per_angstrom": 0.085, "relaxation_settled": true, "thickest_mixed_layer_angstrom": 0.0, "contact_atoms": 127, "contact_atoms_over_3.6_angstrom_from_the_semiconductors": 82, "structure_from_the_learned_potential": {"lattice_angstrom": [[0.0, 6.376, 0.0], [-17.871, 0.0, 0.0], [-0.277, -0.82, 42.761]], "species": ["Ni", "Ni", "Ni", "Ni", "Ni", "Ni", "Si", "Si", "Si", "Ni", "Ni", "Ni", "Si", "Si", "Si", "Si", "Si", "Ni", "Si", "Ni", "Ni", "Si", "Si", "Si", "Ni", "Ni", "Ni", "Ni", "Ni", "Ni", "Ni", "Zn", "Cd", "Cd", "Cd", "Cd", "Te", "Te", "Te", "Te", "Te", "Te", "Zn", "Te", "Zn", "Te", "Zn", "Zn", "Cd", "Cd", "Te", "Te", "Cd", "Te", "Cd", "Te", "Zn", "Te", "Zn", "Te", "Zn", "Te", "Zn", "Te", "Te", "Cd", "Te", "Cd", "Te", "Cd", "Te", "Cd", "Zn", "Te", "Zn", "Te", "Zn", "Te", "Zn", "Te", "Te", "Cd", "Te", "Cd", "Te", "Cd", "Te", "Cd", "Zn", "Te", "Zn", "Te", "Zn", "Te", "Zn", "Te", "Te", "Cd", "Te", "Cd", "Te", "Cd", "Te", "Cd", "Zn", "Te", "Zn", "Te", "Zn", "Te", "Zn", "Te", "Te", "Cd", "Te", "Cd", "Te", "Cd", "Te", "Cd", "Zn", "Te", "Zn", "Zn", "Zn", "Te", "Te", "Te", "Te", "Te", "Te", "Te", "Cd", "Cd", "Cd", "Cd", "Ni", "Ni", "Ni", "Ni", "Ni", "Ni", "Si", "Si", "Si", "Ni", "Ni", "Si", "Si", "Ni", "Si", "Si", "Si", "Si", "Ni", "Ni", "Ni", "Si", "Si", "Si", "Ni", "Ni", "Ni", "Ni", "Ni", "Ni", "Si", "Si", "Si", "Ni", "Ni", "Ni", "Si", "Si", "Si", "Si", "Si", "Si", "Ni", "Ni", "Ni", "Si", "Si", "Si", "Ni", "Ni", "Ni", "Ni", "Ni", "Ni", "Si", "Si", "Si", "Ni", "Ni", "Ni", "Si", "Si", "Si", "Si", "Si", "Si", "Ni", "Ni", "Ni", "Si", "Si", "Si", "Ni", "Ni", "Ni", "Ni", "Ni", "Ni", "Si", "Si", "Si", "Ni", "Ni", "Ni", "Si", "Si", "Si", "Si", "Si", "Si", "Ni", "Ni", "Ni", "Si", "Si", "Si"], "cartesian_positions_angstrom": [[-6.014, 2.229, -19.031], [-11.936, 4.43, -18.989], [-0.098, 0.197, -18.858], [-0.207, 2.765, -18.81], [-12.182, 0.641, -18.778], [-6.283, 4.851, -18.784], [-8.575, 5.572, -18.098], [-2.649, 3.362, -18.04], [-14.405, 1.332, -17.893], [-3.94, 5.293, -17.881], [-9.836, 1.177, -17.861], [-15.717, 3.308, -17.76], [-13.814, 4.548, -17.668], [-17.696, 4.576, -17.567], [-2.066, 0.098, -17.548], [-7.876, 2.283, -17.546], [-11.785, 2.515, -17.512], [-15.765, 5.873, -17.423], [-5.958, 0.382, -17.498], [-9.86, 3.724, -17.458], [-3.984, 1.572, -17.368], [-11.02, 5.738, -17.217], [-5.267, 3.508, -17.196], [-16.921, 1.557, -17.108], [-1.337, 2.046, -16.783], [-7.376, 4.28, -16.623], [-13.117, 6.359, -16.572], [-1.878, 4.538, -16.304], [-13.62, 2.764, -16.277], [-7.846, 0.382, -16.306], [-0.184, 6.295, -16.215], [-4.061, 6.274, -15.656], [-15.91, 3.21, -14.937], [-11.09, 3.1, -14.909], [-6.712, 2.595, -14.782], [-2.867, 2.474, -14.784], [-8.789, 4.962, -14.566], [-13.421, 4.883, -14.547], [-0.322, 4.73, -14.271], [-4.544, 4.612, -13.826], [-15.669, 1.494, -12.541], [-11.129, 1.478, -12.531], [-13.422, 0.055, -12.291], [-6.65, 1.416, -12.257], [-8.892, 6.376, -12.244], [-2.268, 1.455, -12.198], [-0.031, 0.044, -12.187], [-4.404, 6.34, -11.868], [-15.61, 3.127, -10.208], [-11.201, 3.134, -10.198], [-13.404, 4.919, -10.111], [-8.99, 4.9, -10.059], [-6.749, 3.207, -10.048], [-17.806, 4.913, -10.013], [-2.19, 3.246, -10.007], [-4.486, 4.851, -9.762], [-13.407, -0.012, -7.83], [-15.614, 1.495, -7.876], [-8.979, -0.004, -7.81], [-11.192, 1.488, -7.882], [-4.472, 0.09, -7.695], [-6.746, 1.467, -7.822], [-17.826, 0.009, -7.791], [-2.202, 1.466, -7.812], [-13.403, 4.912, -5.585], [-15.637, 3.188, -5.585], [-8.936, 4.912, -5.585], [-11.169, 3.188, -5.585], [-4.468, 4.912, -5.585], [-6.702, 3.188, -5.585], [-17.871, 4.912, -5.585], [-2.234, 3.188, -5.585], [-13.403, 0.0, -3.351], [-15.637, 1.464, -3.351], [-8.936, 0.0, -3.351], [-11.169, 1.464, -3.351], [-4.468, 0.0, -3.351], [-6.702, 1.464, -3.351], [-17.871, 0.0, -3.351], [-2.234, 1.464, -3.351], [-13.403, 4.912, -1.117], [-15.637, 3.188, -1.117], [-8.936, 4.912, -1.117], [-11.169, 3.188, -1.117], [-4.468, 4.912, -1.117], [-6.702, 3.188, -1.117], [-17.871, 4.912, -1.117], [-2.234, 3.188, -1.117], [-13.403, 0.0, 1.117], [-15.637, 1.464, 1.117], [-8.936, 0.0, 1.117], [-11.169, 1.464, 1.117], [-4.468, 0.0, 1.117], [-6.702, 1.464, 1.117], [-17.871, 0.0, 1.117], [-2.234, 1.464, 1.117], [-13.403, 4.912, 3.351], [-15.637, 3.188, 3.351], [-8.936, 4.912, 3.351], [-11.169, 3.188, 3.351], [-4.468, 4.912, 3.351], [-6.702, 3.188, 3.351], [-17.871, 4.912, 3.351], [-2.234, 3.188, 3.351], [-13.403, 0.0, 5.585], [-15.637, 1.464, 5.585], [-8.936, 0.0, 5.585], [-11.169, 1.464, 5.585], [-4.468, 0.0, 5.585], [-6.702, 1.464, 5.585], [-17.871, 0.0, 5.585], [-2.234, 1.464, 5.585], [-13.35, 4.919, 7.84], [-15.531, 3.159, 7.836], [-8.941, 4.918, 7.845], [-11.142, 3.126, 7.901], [-4.553, 4.901, 7.797], [-6.75, 3.144, 7.857], [-17.825, 4.812, 7.675], [-2.295, 3.284, 7.72], [-0.023, 0.073, 9.685], [-2.332, 1.366, 9.787], [-8.872, 0.041, 10.054], [-4.551, 6.284, 10.05], [-13.417, 6.314, 10.109], [-15.654, 1.447, 10.085], [-11.13, 1.439, 10.207], [-6.654, 1.495, 10.198], [-0.118, 5.056, 11.899], [-8.583, 4.745, 12.144], [-4.465, 4.771, 12.284], [-12.975, 4.924, 12.36], [-2.145, 2.553, 12.197], [-16.509, 2.556, 12.555], [-10.855, 2.788, 12.699], [-6.446, 2.27, 12.919], [-2.052, 4.873, 13.604], [-13.845, 2.914, 13.708], [-0.263, 0.297, 13.827], [-6.615, 4.84, 13.917], [-12.706, 0.474, 14.054], [-0.8, 2.699, 14.34], [-14.883, 1.181, 14.624], [-9.005, 5.47, 14.611], [-3.023, 3.278, 14.821], [-4.188, 5.437, 14.868], [-10.183, 1.084, 14.902], [-14.301, 4.563, 15.056], [-2.279, 0.426, 14.908], [-16.144, 3.253, 15.04], [-8.267, 2.235, 14.958], [-6.212, 0.385, 15.064], [-0.137, 4.721, 15.08], [-12.127, 2.372, 15.14], [-4.33, 1.591, 15.377], [-10.236, 3.633, 15.318], [-16.144, 5.886, 15.426], [-11.479, 5.607, 15.473], [-17.41, 1.421, 15.65], [-5.529, 3.588, 15.494], [-7.81, 4.157, 16.119], [-13.755, -0.068, 16.308], [-1.939, 2.092, 16.461], [-2.039, 4.687, 16.402], [-14.041, 2.55, 16.469], [-8.094, 0.396, 16.406], [-10.375, 1.028, 17.154], [-16.312, 3.214, 17.265], [-4.39, 5.33, 17.119], [-11.638, 2.996, 17.399], [-17.578, 5.195, 17.464], [-5.73, 0.885, 17.403], [-9.699, 4.189, 17.522], [-15.646, -0.008, 17.646], [-3.837, 2.05, 17.65], [-13.631, 4.422, 17.683], [-1.731, 0.17, 17.687], [-7.7, 2.319, 17.587], [-11.709, 5.628, 17.803], [-17.692, 1.417, 17.902], [-5.783, 3.529, 17.772], [-12.989, 1.234, 18.057], [-1.032, 3.423, 18.079], [-7.055, 5.46, 17.982], [-15.256, 1.902, 18.804], [-3.344, 3.997, 18.703], [-9.295, 6.097, 18.698], [-9.558, 2.315, 18.966], [-15.508, 4.496, 19.062], [-3.626, 0.179, 19.023], [-11.823, 2.985, 19.682], [-17.788, 5.139, 19.752], [-5.897, 0.825, 19.685], [-13.073, 4.953, 19.94], [-1.174, 0.7, 19.992], [-7.133, 2.792, 19.89], [-11.165, 6.136, 20.065], [-17.142, 1.916, 20.147], [-5.222, 3.985, 20.057], [-15.097, 0.021, 20.24], [-3.185, 2.117, 20.18], [-9.154, 4.224, 20.13], [-13.184, 1.213, 20.338], [-1.287, 3.342, 20.347], [-7.245, 5.415, 20.277], [-14.425, 3.181, 20.584], [-2.54, 5.278, 20.569], [-8.491, 1.006, 20.525], [-16.705, 3.844, 21.288], [-4.82, 5.896, 21.233], [-10.752, 1.666, 21.228], [-11.012, 4.254, 21.498], [-16.98, 6.42, 21.598], [-5.071, 2.109, 21.501], [-13.283, 4.938, 22.216], [-1.413, 0.637, 22.269], [-7.334, 2.746, 22.178], [-14.545, 0.528, 22.51], [-2.639, 2.616, 22.456], [-8.602, 4.713, 22.394], [-12.615, 1.704, 22.609], [-0.725, 3.861, 22.637], [-6.696, 5.892, 22.573], [-16.496, 1.972, 22.706], [-4.673, 4.023, 22.654], [-10.586, 6.161, 22.668], [-14.613, 3.155, 22.85], [-2.76, 5.229, 22.856], [-8.679, 0.984, 22.811], [-15.899, 5.108, 23.121], [-4.016, 0.811, 23.089], [-9.953, 2.93, 23.055]]}, "structure_relaxed_in_r2scan": {"lattice_angstrom": [[0.0, 6.376, 0.0], [-17.871, 0.0, 0.0], [-0.251, -0.854, 42.771]], "species": ["Ni", "Ni", "Ni", "Ni", "Ni", "Ni", "Si", "Si", "Si", "Ni", "Ni", "Ni", "Si", "Si", "Si", "Si", "Si", "Ni", "Si", "Ni", "Ni", "Si", "Si", "Si", "Ni", "Ni", "Ni", "Ni", "Ni", "Ni", "Ni", "Zn", "Cd", "Cd", "Cd", "Cd", "Te", "Te", "Te", "Te", "Te", "Te", "Zn", "Te", "Zn", "Te", "Zn", "Zn", "Cd", "Cd", "Te", "Te", "Cd", "Te", "Cd", "Te", "Zn", "Te", "Zn", "Te", "Zn", "Te", "Zn", "Te", "Te", "Cd", "Te", "Cd", "Te", "Cd", "Te", "Cd", "Zn", "Te", "Zn", "Te", "Zn", "Te", "Zn", "Te", "Te", "Cd", "Te", "Cd", "Te", "Cd", "Te", "Cd", "Zn", "Te", "Zn", "Te", "Zn", "Te", "Zn", "Te", "Te", "Cd", "Te", "Cd", "Te", "Cd", "Te", "Cd", "Zn", "Te", "Zn", "Te", "Zn", "Te", "Zn", "Te", "Te", "Cd", "Te", "Cd", "Te", "Cd", "Te", "Cd", "Zn", "Te", "Zn", "Zn", "Zn", "Te", "Te", "Te", "Te", "Te", "Te", "Te", "Cd", "Cd", "Cd", "Cd", "Ni", "Ni", "Ni", "Ni", "Ni", "Ni", "Si", "Si", "Si", "Ni", "Ni", "Si", "Si", "Ni", "Si", "Si", "Si", "Si", "Ni", "Ni", "Ni", "Si", "Si", "Si", "Ni", "Ni", "Ni", "Ni", "Ni", "Ni", "Si", "Si", "Si", "Ni", "Ni", "Ni", "Si", "Si", "Si", "Si", "Si", "Si", "Ni", "Ni", "Ni", "Si", "Si", "Si", "Ni", "Ni", "Ni", "Ni", "Ni", "Ni", "Si", "Si", "Si", "Ni", "Ni", "Ni", "Si", "Si", "Si", "Si", "Si", "Si", "Ni", "Ni", "Ni", "Si", "Si", "Si", "Ni", "Ni", "Ni", "Ni", "Ni", "Ni", "Si", "Si", "Si", "Ni", "Ni", "Ni", "Si", "Si", "Si", "Si", "Si", "Si", "Ni", "Ni", "Ni", "Si", "Si", "Si"], "cartesian_positions_angstrom": [[-6.043, 2.235, -19.033], [-11.969, 4.43, -18.98], [-0.126, 0.178, -18.877], [-0.237, 2.758, -18.823], [-12.197, 0.658, -18.772], [-6.289, 4.875, -18.805], [-8.582, 5.553, -18.086], [-2.666, 3.297, -18.057], [-14.435, 1.321, -17.86], [-3.931, 5.221, -17.909], [-9.847, 1.168, -17.87], [-15.746, 3.277, -17.794], [-13.865, 4.507, -17.669], [-17.701, 4.564, -17.577], [-2.1, 0.071, -17.556], [-7.9, 2.29, -17.539], [-11.777, 2.508, -17.49], [-15.785, 5.848, -17.479], [-5.988, 0.369, -17.48], [-9.864, 3.706, -17.507], [-4.024, 1.525, -17.392], [-11.032, 5.73, -17.224], [-5.296, 3.489, -17.198], [-16.937, 1.528, -17.132], [-1.345, 2.023, -16.791], [-7.37, 4.283, -16.632], [-13.155, 6.3, -16.596], [-1.836, 4.484, -16.367], [-13.609, 2.776, -16.254], [-7.888, 0.386, -16.319], [-0.22, 6.289, -16.221], [-4.066, 6.178, -15.694], [-15.94, 3.126, -14.975], [-11.042, 3.186, -14.931], [-6.698, 2.642, -14.772], [-2.912, 2.474, -14.808], [-8.773, 5.03, -14.542], [-13.426, 4.876, -14.546], [-0.316, 4.72, -14.291], [-4.547, 4.632, -13.773], [-15.632, 1.471, -12.534], [-11.096, 1.486, -12.549], [-13.369, 0.062, -12.284], [-6.632, 1.429, -12.243], [-8.863, 6.376, -12.222], [-2.223, 1.477, -12.214], [-0.002, 0.035, -12.223], [-4.363, 6.385, -11.853], [-15.611, 3.125, -10.23], [-11.192, 3.125, -10.23], [-13.394, 4.911, -10.105], [-8.989, 4.906, -10.036], [-6.742, 3.234, -10.068], [-17.8, 4.919, -10.024], [-2.189, 3.261, -10.03], [-4.474, 4.87, -9.754], [-13.399, -0.009, -7.838], [-15.607, 1.502, -7.878], [-8.973, 0.01, -7.806], [-11.187, 1.498, -7.882], [-4.467, 0.105, -7.692], [-6.738, 1.484, -7.828], [-17.82, 0.013, -7.8], [-2.192, 1.479, -7.818], [-13.403, 4.912, -5.585], [-15.637, 3.188, -5.585], [-8.936, 4.912, -5.585], [-11.169, 3.188, -5.585], [-4.468, 4.912, -5.585], [-6.702, 3.188, -5.585], [-17.871, 4.912, -5.585], [-2.234, 3.188, -5.585], [-13.403, 0.0, -3.351], [-15.637, 1.464, -3.351], [-8.936, 0.0, -3.351], [-11.169, 1.464, -3.351], [-4.468, 0.0, -3.351], [-6.702, 1.464, -3.351], [-17.871, 0.0, -3.351], [-2.234, 1.464, -3.351], [-13.403, 4.912, -1.117], [-15.637, 3.188, -1.117], [-8.936, 4.912, -1.117], [-11.169, 3.188, -1.117], [-4.468, 4.912, -1.117], [-6.702, 3.188, -1.117], [-17.871, 4.912, -1.117], [-2.234, 3.188, -1.117], [-13.403, 0.0, 1.117], [-15.637, 1.464, 1.117], [-8.936, 0.0, 1.117], [-11.169, 1.464, 1.117], [-4.468, 0.0, 1.117], [-6.702, 1.464, 1.117], [-17.871, 0.0, 1.117], [-2.234, 1.464, 1.117], [-13.403, 4.912, 3.351], [-15.637, 3.188, 3.351], [-8.936, 4.912, 3.351], [-11.169, 3.188, 3.351], [-4.468, 4.912, 3.351], [-6.702, 3.188, 3.351], [-17.871, 4.912, 3.351], [-2.234, 3.188, 3.351], [-13.403, 0.0, 5.585], [-15.637, 1.464, 5.585], [-8.936, 0.0, 5.585], [-11.169, 1.464, 5.585], [-4.468, 0.0, 5.585], [-6.702, 1.464, 5.585], [-17.871, 0.0, 5.585], [-2.234, 1.464, 5.585], [-13.365, 4.927, 7.822], [-15.55, 3.171, 7.835], [-8.952, 4.932, 7.855], [-11.152, 3.138, 7.909], [-4.569, 4.925, 7.802], [-6.756, 3.164, 7.846], [-17.844, 4.82, 7.672], [-2.319, 3.308, 7.713], [-0.087, 0.095, 9.678], [-2.385, 1.399, 9.774], [-8.912, 0.101, 10.054], [-4.596, 6.297, 10.089], [-13.477, 6.349, 10.076], [-15.703, 1.478, 10.078], [-11.17, 1.475, 10.218], [-6.685, 1.532, 10.188], [-0.123, 5.138, 11.924], [-8.569, 4.83, 12.165], [-4.478, 4.745, 12.302], [-12.953, 4.958, 12.282], [-1.9, 2.319, 12.267], [-16.49, 2.581, 12.601], [-10.853, 2.822, 12.738], [-6.421, 2.236, 12.939], [-2.113, 4.858, 13.533], [-13.812, 2.962, 13.701], [-0.39, 0.399, 13.824], [-6.617, 4.829, 13.914], [-12.824, 0.352, 14.119], [-0.737, 2.846, 14.402], [-14.88, 1.295, 14.714], [-9.065, 5.427, 14.63], [-3.02, 3.235, 14.756], [-4.188, 5.383, 14.893], [-10.197, 1.056, 14.937], [-14.241, 4.719, 14.941], [-2.336, 0.332, 14.95], [-16.094, 3.375, 15.077], [-8.302, 2.228, 14.895], [-6.155, 0.35, 15.044], [-0.122, 4.856, 15.056], [-12.151, 2.32, 15.12], [-4.317, 1.579, 15.374], [-10.257, 3.596, 15.342], [-16.127, 5.952, 15.438], [-11.501, 5.568, 15.478], [-17.334, 1.488, 15.589], [-5.525, 3.569, 15.489], [-7.821, 4.122, 16.111], [-13.788, -0.002, 16.386], [-1.926, 2.044, 16.417], [-2.016, 4.625, 16.37], [-14.007, 2.63, 16.484], [-8.066, 0.378, 16.35], [-10.37, 1.03, 17.167], [-16.31, 3.194, 17.285], [-4.401, 5.284, 17.138], [-11.628, 2.996, 17.422], [-17.564, 5.163, 17.484], [-5.723, 0.868, 17.396], [-9.691, 4.172, 17.528], [-15.658, -0.015, 17.674], [-3.823, 2.027, 17.62], [-13.619, 4.482, 17.697], [-1.707, 0.127, 17.644], [-7.702, 2.282, 17.569], [-11.682, 5.63, 17.808], [-17.679, 1.385, 17.867], [-5.796, 3.497, 17.786], [-12.97, 1.26, 18.07], [-1.02, 3.377, 18.052], [-7.05, 5.448, 17.944], [-15.256, 1.899, 18.826], [-3.336, 3.96, 18.706], [-9.278, 6.088, 18.702], [-9.542, 2.306, 18.968], [-15.503, 4.493, 19.074], [-3.594, 0.152, 18.989], [-11.82, 2.978, 19.695], [-17.785, 5.096, 19.757], [-5.883, 0.799, 19.672], [-13.053, 4.95, 19.965], [-1.172, 0.657, 19.974], [-7.126, 2.762, 19.896], [-11.157, 6.133, 20.069], [-17.158, 1.879, 20.138], [-5.217, 3.954, 20.054], [-15.067, 0.009, 20.249], [-3.169, 2.074, 20.156], [-9.137, 4.211, 20.134], [-13.177, 1.212, 20.358], [-1.289, 3.312, 20.342], [-7.228, 5.393, 20.257], [-14.407, 3.18, 20.578], [-2.538, 5.252, 20.55], [-8.478, 0.989, 20.523], [-16.713, 3.792, 21.28], [-4.814, 5.862, 21.22], [-10.748, 1.648, 21.237], [-10.996, 4.252, 21.5], [-16.968, 6.378, 21.572], [-5.061, 2.077, 21.477], [-13.281, 4.914, 22.249], [-1.401, 0.594, 22.268], [-7.325, 2.73, 22.195], [-14.535, 0.505, 22.537], [-2.642, 2.569, 22.447], [-8.592, 4.699, 22.402], [-12.606, 1.675, 22.635], [-0.726, 3.81, 22.642], [-6.684, 5.869, 22.574], [-16.501, 1.925, 22.7], [-4.671, 3.991, 22.64], [-10.574, 6.147, 22.686], [-14.618, 3.124, 22.837], [-2.756, 5.185, 22.827], [-8.67, 0.963, 22.8], [-15.888, 5.082, 23.086], [-4.011, 0.768, 23.069], [-9.937, 2.912, 23.036]]}}, {"contact_face": "(111)", "contact_strains_percent": [4.8, -4.7], "area_angstrom2": 114.0, "formula": "Cd28Ni66Si60Te53Zn25", "electron_barrier_eV": 0.67, "hole_barrier_eV": 0.81, "interface_energy_J_per_m2": 1.37, "rough_electron_barriers_at_the_semiconductors_upper_and_lower_faces_from_the_field_in_its_middle_eV": [0.59, 0.74], "k_mesh": [4, 2, 1], "largest_force_eV_per_angstrom": 0.067, "relaxation_settled": true, "thickest_mixed_layer_angstrom": 0.0, "contact_atoms": 126, "contact_atoms_over_3.6_angstrom_from_the_semiconductors": 80, "structure_from_the_learned_potential": {"lattice_angstrom": [[0.0, 6.376, 0.0], [-17.871, 0.0, 0.0], [1.401, -3.117, 42.809]], "species": ["Ni", "Ni", "Ni", "Ni", "Ni", "Ni", "Si", "Si", "Si", "Ni", "Ni", "Ni", "Si", "Si", "Si", "Si", "Ni", "Si", "Si", "Ni", "Ni", "Si", "Si", "Si", "Ni", "Ni", "Ni", "Ni", "Ni", "Ni", "Te", "Cd", "Cd", "Cd", "Te", "Te", "Te", "Cd", "Te", "Te", "Te", "Te", "Zn", "Zn", "Te", "Zn", "Zn", "Cd", "Cd", "Te", "Cd", "Te", "Te", "Cd", "Te", "Zn", "Te", "Zn", "Te", "Zn", "Te", "Zn", "Te", "Te", "Cd", "Te", "Cd", "Te", "Cd", "Te", "Cd", "Zn", "Te", "Zn", "Te", "Zn", "Te", "Zn", "Te", "Te", "Cd", "Te", "Cd", "Te", "Cd", "Te", "Cd", "Zn", "Te", "Zn", "Te", "Zn", "Te", "Zn", "Te", "Te", "Cd", "Te", "Cd", "Te", "Cd", "Te", "Cd", "Zn", "Te", "Zn", "Te", "Zn", "Te", "Zn", "Te", "Te", "Cd", "Te", "Cd", "Te", "Cd", "Te", "Cd", "Zn", "Zn", "Zn", "Te", "Zn", "Te", "Te", "Te", "Te", "Te", "Te", "Cd", "Cd", "Te", "Cd", "Cd", "Zn", "Ni", "Ni", "Ni", "Ni", "Ni", "Ni", "Si", "Si", "Si", "Ni", "Ni", "Ni", "Si", "Si", "Si", "Si", "Si", "Si", "Ni", "Ni", "Ni", "Si", "Si", "Si", "Ni", "Ni", "Ni", "Ni", "Ni", "Ni", "Si", "Si", "Si", "Ni", "Ni", "Ni", "Si", "Si", "Si", "Si", "Si", "Si", "Ni", "Ni", "Ni", "Si", "Si", "Si", "Ni", "Ni", "Ni", "Ni", "Ni", "Ni", "Si", "Si", "Si", "Ni", "Ni", "Ni", "Si", "Si", "Si", "Si", "Si", "Si", "Ni", "Ni", "Ni", "Si", "Si", "Si", "Ni", "Ni", "Ni", "Ni", "Ni", "Ni", "Si", "Si", "Si", "Ni", "Ni", "Ni", "Si", "Si", "Si", "Si", "Si", "Si", "Ni", "Ni", "Ni", "Si", "Si", "Si"], "cartesian_positions_angstrom": [[-10.499, 4.048, -19.072], [-16.399, 1.792, -18.93], [-4.452, 6.029, -18.753], [-0.825, 0.66, -18.632], [-12.8, 2.834, -18.722], [-6.827, 5.034, -18.585], [-0.763, 4.591, -17.871], [-12.74, 0.403, -17.982], [-6.645, 2.638, -17.828], [-14.09, 4.87, -17.77], [-2.104, 2.701, -17.631], [-8.131, 0.767, -17.665], [-9.84, 2.355, -17.726], [-3.802, 4.222, -17.444], [-15.876, 6.353, -17.485], [-8.797, 4.759, -17.516], [-10.565, 6.141, -17.469], [-14.679, 2.489, -17.395], [-2.7, 0.371, -17.277], [-16.454, 3.955, -17.319], [-4.493, 1.87, -17.215], [-17.798, 2.079, -17.025], [-5.971, 0.136, -16.998], [-11.918, 4.256, -17.139], [-11.719, 1.975, -16.623], [-0.018, 6.205, -16.461], [-5.823, 4.286, -16.43], [-14.119, 0.655, -16.218], [-8.246, 3.024, -16.219], [-2.172, 4.921, -16.023], [-9.657, 0.852, -15.438], [-2.247, 2.323, -15.048], [-5.864, 2.123, -14.866], [-15.577, 3.054, -14.806], [-4.248, 4.709, -14.459], [-0.082, 4.823, -14.385], [-13.656, 5.258, -14.391], [-11.332, 3.566, -14.436], [-8.597, 4.29, -14.04], [-2.258, 1.395, -12.405], [-15.71, 1.599, -12.345], [-6.628, 1.303, -12.315], [-17.859, 0.016, -12.244], [-8.958, 6.365, -12.223], [-11.223, 1.528, -12.26], [-4.423, 6.22, -12.21], [-13.492, 0.141, -12.1], [-2.183, 3.15, -10.143], [-6.712, 3.164, -10.142], [-0.014, 4.945, -10.021], [-15.659, 3.233, -10.042], [-8.936, 4.907, -9.999], [-13.421, 4.935, -9.988], [-11.185, 3.209, -10.009], [-4.441, 4.824, -9.994], [-13.415, 0.018, -7.779], [-15.651, 1.478, -7.829], [-8.921, 0.018, -7.784], [-11.169, 1.462, -7.804], [-4.468, 0.001, -7.807], [-6.696, 1.478, -7.853], [-17.887, 0.017, -7.788], [-2.242, 1.479, -7.854], [-13.403, 4.912, -5.585], [-15.637, 3.188, -5.585], [-8.936, 4.912, -5.585], [-11.169, 3.188, -5.585], [-4.468, 4.912, -5.585], [-6.702, 3.188, -5.585], [-17.871, 4.912, -5.585], [-2.234, 3.188, -5.585], [-13.403, 0.0, -3.351], [-15.637, 1.464, -3.351], [-8.936, 0.0, -3.351], [-11.169, 1.464, -3.351], [-4.468, 0.0, -3.351], [-6.702, 1.464, -3.351], [-17.871, 0.0, -3.351], [-2.234, 1.464, -3.351], [-13.403, 4.912, -1.117], [-15.637, 3.188, -1.117], [-8.936, 4.912, -1.117], [-11.169, 3.188, -1.117], [-4.468, 4.912, -1.117], [-6.702, 3.188, -1.117], [-17.871, 4.912, -1.117], [-2.234, 3.188, -1.117], [-13.403, 0.0, 1.117], [-15.637, 1.464, 1.117], [-8.936, 0.0, 1.117], [-11.169, 1.464, 1.117], [-4.468, 0.0, 1.117], [-6.702, 1.464, 1.117], [-17.871, 0.0, 1.117], [-2.234, 1.464, 1.117], [-13.403, 4.912, 3.351], [-15.637, 3.188, 3.351], [-8.936, 4.912, 3.351], [-11.169, 3.188, 3.351], [-4.468, 4.912, 3.351], [-6.702, 3.188, 3.351], [-17.871, 4.912, 3.351], [-2.234, 3.188, 3.351], [-13.403, 0.0, 5.585], [-15.637, 1.464, 5.585], [-8.936, 0.0, 5.585], [-11.169, 1.464, 5.585], [-4.468, 0.0, 5.585], [-6.702, 1.464, 5.585], [-17.871, 0.0, 5.585], [-2.234, 1.464, 5.585], [-13.381, 4.924, 7.811], [-15.568, 3.175, 7.839], [-8.914, 4.887, 7.779], [-11.16, 3.184, 7.83], [-4.486, 4.874, 7.745], [-6.7, 3.115, 7.88], [-17.841, 4.834, 7.767], [-2.244, 3.178, 7.827], [-8.95, 0.068, 9.905], [-4.48, -0.051, 9.939], [-17.813, 6.305, 9.926], [-2.174, 1.353, 9.996], [-13.463, 0.01, 10.031], [-11.218, 1.478, 10.096], [-6.691, 1.462, 10.182], [-15.684, 1.487, 10.168], [-4.115, 4.369, 11.828], [-8.989, 5.032, 12.118], [-13.648, 4.812, 12.185], [-11.023, 3.064, 12.396], [-1.608, 2.544, 12.457], [-0.098, 5.269, 12.485], [-6.684, 3.17, 12.586], [-15.168, 1.268, 12.932], [-4.347, 0.197, 13.162], [-15.731, 4.882, 13.824], [-3.828, 2.562, 13.981], [-9.739, 0.212, 13.99], [-12.124, 5.426, 14.151], [0.005, 3.49, 14.256], [-6.028, 1.33, 14.441], [-0.043, 1.273, 14.803], [-5.955, 5.404, 14.901], [-11.95, 3.211, 14.852], [-1.36, 5.738, 15.043], [-7.316, 3.481, 15.179], [-13.466, 1.517, 15.063], [-15.195, 3.062, 15.095], [-3.118, 0.828, 15.265], [-8.085, 1.164, 15.196], [-2.052, 3.346, 15.252], [-9.045, 4.909, 15.272], [-14.084, 5.564, 15.215], [-3.762, 4.84, 15.521], [-9.813, 2.608, 15.392], [-15.799, 0.68, 15.442], [-11.308, 0.751, 15.521], [-5.154, 2.973, 15.77], [-17.084, 5.137, 15.69], [-11.051, 4.773, 16.312], [-17.037, 2.715, 16.435], [-5.033, 0.478, 16.542], [-13.439, 3.773, 16.545], [-7.396, 5.81, 16.685], [-1.437, 1.578, 16.705], [-13.245, 1.354, 17.284], [-7.199, 3.424, 17.42], [-1.319, 5.558, 17.318], [-14.67, 5.898, 17.52], [-8.646, 1.602, 17.541], [-2.673, 3.68, 17.634], [-16.43, 0.927, 17.704], [-10.421, 3.003, 17.638], [-4.411, 5.082, 17.789], [-15.31, 3.475, 17.784], [-9.373, 5.578, 17.77], [-3.335, 1.279, 17.898], [-17.054, 4.906, 17.977], [-11.111, 0.646, 17.854], [-5.073, 2.72, 18.055], [-0.566, 3.034, 18.272], [-12.534, 5.193, 18.113], [-6.543, 0.891, 18.24], [-0.456, 0.633, 18.914], [-12.395, 2.824, 18.794], [-6.359, 4.878, 18.952], [-14.701, 1.691, 19.13], [-8.749, 3.796, 19.134], [-2.729, 5.872, 19.246], [-14.58, 5.689, 19.802], [-8.559, 1.425, 19.817], [-2.614, 3.51, 19.926], [-15.968, 3.828, 20.069], [-10.032, 5.991, 19.997], [-4.004, 1.661, 20.178], [-17.729, 5.234, 20.261], [-11.8, 1.03, 20.134], [-5.74, 3.096, 20.3], [-16.608, 1.405, 20.344], [-10.715, 3.586, 20.242], [-4.669, 5.637, 20.413], [-0.484, 2.818, 20.547], [-12.451, 5.007, 20.404], [-6.439, 0.685, 20.509], [-1.879, 0.964, 20.796], [-13.832, 3.145, 20.685], [-7.916, 5.262, 20.662], [-1.756, 4.956, 21.489], [-13.708, 0.768, 21.36], [-7.718, 2.878, 21.376], [-16.007, 5.999, 21.673], [-10.102, 1.804, 21.553], [-4.079, 3.854, 21.784], [-15.884, 3.599, 22.343], [-9.957, 5.781, 22.262], [-3.905, 1.487, 22.467], [-17.276, 1.734, 22.638], [-11.388, 3.928, 22.515], [-5.344, 6.042, 22.664], [-1.151, 3.17, 22.838], [-13.116, 5.355, 22.7], [-7.068, 1.123, 22.738], [-17.896, 5.718, 22.918], [-11.994, 1.532, 22.804], [-6.061, 3.678, 22.903], [-1.785, 0.761, 23.078], [-13.766, 2.936, 22.974], [-7.817, 5.087, 22.927], [-3.226, 5.309, 23.337], [-15.135, 1.065, 23.252], [-9.265, 3.268, 23.1]]}, "structure_relaxed_in_r2scan": {"lattice_angstrom": [[0.0, 6.376, 0.0], [-17.871, 0.0, 0.0], [1.453, -3.07, 42.831]], "species": ["Ni", "Ni", "Ni", "Ni", "Ni", "Ni", "Si", "Si", "Si", "Ni", "Ni", "Ni", "Si", "Si", "Si", "Si", "Ni", "Si", "Si", "Ni", "Ni", "Si", "Si", "Si", "Ni", "Ni", "Ni", "Ni", "Ni", "Ni", "Te", "Cd", "Cd", "Cd", "Te", "Te", "Te", "Cd", "Te", "Te", "Te", "Te", "Zn", "Zn", "Te", "Zn", "Zn", "Cd", "Cd", "Te", "Cd", "Te", "Te", "Cd", "Te", "Zn", "Te", "Zn", "Te", "Zn", "Te", "Zn", "Te", "Te", "Cd", "Te", "Cd", "Te", "Cd", "Te", "Cd", "Zn", "Te", "Zn", "Te", "Zn", "Te", "Zn", "Te", "Te", "Cd", "Te", "Cd", "Te", "Cd", "Te", "Cd", "Zn", "Te", "Zn", "Te", "Zn", "Te", "Zn", "Te", "Te", "Cd", "Te", "Cd", "Te", "Cd", "Te", "Cd", "Zn", "Te", "Zn", "Te", "Zn", "Te", "Zn", "Te", "Te", "Cd", "Te", "Cd", "Te", "Cd", "Te", "Cd", "Zn", "Zn", "Zn", "Te", "Zn", "Te", "Te", "Te", "Te", "Te", "Te", "Cd", "Cd", "Te", "Cd", "Cd", "Zn", "Ni", "Ni", "Ni", "Ni", "Ni", "Ni", "Si", "Si", "Si", "Ni", "Ni", "Ni", "Si", "Si", "Si", "Si", "Si", "Si", "Ni", "Ni", "Ni", "Si", "Si", "Si", "Ni", "Ni", "Ni", "Ni", "Ni", "Ni", "Si", "Si", "Si", "Ni", "Ni", "Ni", "Si", "Si", "Si", "Si", "Si", "Si", "Ni", "Ni", "Ni", "Si", "Si", "Si", "Ni", "Ni", "Ni", "Ni", "Ni", "Ni", "Si", "Si", "Si", "Ni", "Ni", "Ni", "Si", "Si", "Si", "Si", "Si", "Si", "Ni", "Ni", "Ni", "Si", "Si", "Si", "Ni", "Ni", "Ni", "Ni", "Ni", "Ni", "Si", "Si", "Si", "Ni", "Ni", "Ni", "Si", "Si", "Si", "Si", "Si", "Si", "Ni", "Ni", "Ni", "Si", "Si", "Si"], "cartesian_positions_angstrom": [[-10.489, 4.004, -19.061], [-16.393, 1.759, -18.924], [-4.462, 6.005, -18.783], [-0.858, 0.661, -18.64], [-12.807, 2.795, -18.728], [-6.846, 5.015, -18.604], [-0.748, 4.594, -17.849], [-12.722, 0.383, -17.968], [-6.652, 2.629, -17.828], [-14.051, 4.843, -17.778], [-2.08, 2.707, -17.628], [-8.115, 0.735, -17.667], [-9.823, 2.284, -17.754], [-3.791, 4.191, -17.467], [-15.831, 6.328, -17.5], [-8.792, 4.716, -17.509], [-10.539, 6.114, -17.48], [-14.68, 2.471, -17.362], [-2.719, 0.389, -17.282], [-16.425, 3.947, -17.381], [-4.503, 1.861, -17.242], [-17.794, 2.083, -17.017], [-5.974, 0.116, -16.997], [-11.909, 4.225, -17.148], [-11.7, 1.954, -16.65], [0.042, 6.205, -16.485], [-5.8, 4.272, -16.471], [-14.101, 0.622, -16.205], [-8.271, 2.973, -16.212], [-2.188, 4.942, -16.038], [-9.706, 0.814, -15.426], [-2.188, 2.386, -15.036], [-5.826, 2.116, -14.893], [-15.634, 3.104, -14.837], [-4.249, 4.737, -14.471], [-0.106, 4.892, -14.375], [-13.675, 5.266, -14.343], [-11.366, 3.537, -14.449], [-8.602, 4.26, -14.01], [-2.27, 1.423, -12.393], [-15.726, 1.632, -12.343], [-6.64, 1.314, -12.328], [-17.867, 0.052, -12.238], [-8.973, 6.364, -12.224], [-11.235, 1.54, -12.242], [-4.434, 6.241, -12.218], [-13.509, 0.168, -12.083], [-2.184, 3.167, -10.146], [-6.709, 3.166, -10.158], [-0.022, 4.966, -10.017], [-15.672, 3.252, -10.059], [-8.929, 4.913, -9.994], [-13.426, 4.946, -9.975], [-11.184, 3.226, -10.006], [-4.446, 4.833, -9.998], [-13.42, 0.031, -7.779], [-15.653, 1.492, -7.832], [-8.92, 0.023, -7.788], [-11.167, 1.469, -7.799], [-4.469, 0.006, -7.814], [-6.694, 1.486, -7.855], [-17.887, 0.027, -7.789], [-2.243, 1.486, -7.854], [-13.403, 4.912, -5.585], [-15.637, 3.188, -5.585], [-8.936, 4.912, -5.585], [-11.169, 3.188, -5.585], [-4.468, 4.912, -5.585], [-6.702, 3.188, -5.585], [-17.871, 4.912, -5.585], [-2.234, 3.188, -5.585], [-13.403, 0.0, -3.351], [-15.637, 1.464, -3.351], [-8.936, 0.0, -3.351], [-11.169, 1.464, -3.351], [-4.468, 0.0, -3.351], [-6.702, 1.464, -3.351], [-17.871, 0.0, -3.351], [-2.234, 1.464, -3.351], [-13.403, 4.912, -1.117], [-15.637, 3.188, -1.117], [-8.936, 4.912, -1.117], [-11.169, 3.188, -1.117], [-4.468, 4.912, -1.117], [-6.702, 3.188, -1.117], [-17.871, 4.912, -1.117], [-2.234, 3.188, -1.117], [-13.403, 0.0, 1.117], [-15.637, 1.464, 1.117], [-8.936, 0.0, 1.117], [-11.169, 1.464, 1.117], [-4.468, 0.0, 1.117], [-6.702, 1.464, 1.117], [-17.871, 0.0, 1.117], [-2.234, 1.464, 1.117], [-13.403, 4.912, 3.351], [-15.637, 3.188, 3.351], [-8.936, 4.912, 3.351], [-11.169, 3.188, 3.351], [-4.468, 4.912, 3.351], [-6.702, 3.188, 3.351], [-17.871, 4.912, 3.351], [-2.234, 3.188, 3.351], [-13.403, 0.0, 5.585], [-15.637, 1.464, 5.585], [-8.936, 0.0, 5.585], [-11.169, 1.464, 5.585], [-4.468, 0.0, 5.585], [-6.702, 1.464, 5.585], [-17.871, 0.0, 5.585], [-2.234, 1.464, 5.585], [-13.385, 4.937, 7.823], [-15.562, 3.174, 7.839], [-8.925, 4.89, 7.774], [-11.174, 3.185, 7.842], [-4.486, 4.87, 7.726], [-6.705, 3.125, 7.879], [-17.837, 4.822, 7.753], [-2.243, 3.176, 7.839], [-8.948, 0.076, 9.904], [-4.499, -0.038, 9.915], [-17.814, 6.288, 9.918], [-2.176, 1.335, 9.982], [-13.472, 0.028, 10.06], [-11.218, 1.493, 10.106], [-6.692, 1.477, 10.163], [-15.7, 1.499, 10.171], [-4.107, 4.392, 11.758], [-8.949, 5.022, 12.095], [-13.662, 4.793, 12.178], [-11.006, 3.093, 12.423], [-1.641, 2.483, 12.472], [-0.087, 5.247, 12.492], [-6.63, 3.158, 12.596], [-15.259, 1.181, 12.955], [-4.352, 0.198, 13.107], [-15.73, 4.86, 13.841], [-3.855, 2.569, 13.959], [-9.727, 0.195, 13.965], [-12.146, 5.386, 14.173], [-0.075, 3.48, 14.274], [-6.043, 1.333, 14.428], [-0.022, 1.246, 14.78], [-5.975, 5.427, 14.882], [-11.95, 3.174, 14.866], [-1.406, 5.742, 15.065], [-7.358, 3.475, 15.184], [-13.478, 1.496, 15.101], [-15.199, 3.034, 15.108], [-3.17, 0.823, 15.208], [-8.095, 1.163, 15.195], [-2.12, 3.376, 15.257], [-9.074, 4.898, 15.247], [-14.09, 5.56, 15.223], [-3.817, 4.86, 15.531], [-9.826, 2.594, 15.397], [-15.815, 0.65, 15.459], [-11.308, 0.725, 15.505], [-5.194, 2.987, 15.742], [-17.122, 5.116, 15.665], [-11.063, 4.764, 16.323], [-17.032, 2.692, 16.439], [-5.059, 0.504, 16.534], [-13.447, 3.771, 16.563], [-7.427, 5.812, 16.682], [-1.484, 1.58, 16.65], [-13.25, 1.359, 17.321], [-7.21, 3.411, 17.419], [-1.333, 5.558, 17.337], [-14.653, 5.888, 17.543], [-8.662, 1.591, 17.564], [-2.698, 3.695, 17.63], [-16.411, 0.913, 17.714], [-10.423, 2.994, 17.637], [-4.432, 5.103, 17.776], [-15.317, 3.472, 17.804], [-9.398, 5.576, 17.768], [-3.366, 1.3, 17.89], [-17.06, 4.902, 17.954], [-11.122, 0.646, 17.861], [-5.09, 2.744, 18.042], [-0.587, 3.028, 18.233], [-12.521, 5.18, 18.126], [-6.555, 0.905, 18.226], [-0.455, 0.638, 18.908], [-12.38, 2.817, 18.822], [-6.369, 4.881, 18.95], [-14.712, 1.684, 19.156], [-8.752, 3.801, 19.131], [-2.763, 5.9, 19.238], [-14.564, 5.69, 19.83], [-8.558, 1.427, 19.838], [-2.612, 3.534, 19.914], [-15.949, 3.832, 20.09], [-10.018, 5.976, 20.017], [-3.998, 1.67, 20.187], [-17.704, 5.238, 20.25], [-11.767, 1.02, 20.143], [-5.724, 3.105, 20.286], [-16.627, 1.419, 20.36], [-10.704, 3.583, 20.269], [-4.689, 5.659, 20.413], [-0.491, 2.836, 20.527], [-12.436, 5.001, 20.419], [-6.44, 0.707, 20.504], [-1.874, 0.974, 20.782], [-13.818, 3.135, 20.695], [-7.9, 5.265, 20.661], [-1.729, 4.976, 21.477], [-13.663, 0.76, 21.375], [-7.695, 2.89, 21.374], [-16.004, 6.013, 21.68], [-10.08, 1.805, 21.577], [-4.063, 3.872, 21.764], [-15.857, 3.62, 22.384], [-9.925, 5.774, 22.295], [-3.894, 1.504, 22.479], [-17.26, 1.753, 22.661], [-11.348, 3.915, 22.552], [-5.327, 6.048, 22.668], [-1.115, 3.202, 22.836], [-13.064, 5.356, 22.722], [-7.025, 1.146, 22.742], [-17.901, 5.751, 22.928], [-11.973, 1.53, 22.826], [-6.03, 3.693, 22.905], [-1.775, 0.796, 23.067], [-13.733, 2.935, 22.983], [-7.775, 5.098, 22.92], [-3.21, 5.328, 23.325], [-15.119, 1.08, 23.229], [-9.212, 3.281, 23.107]]}}], "notes_on_the_results": {"notes": ["the search could add or remove atoms at the chemical potentials given, as if from a reservoir, and the interface energy includes what that gained; had the two crystals been their only source, with pure elements left over or the alloy's proportions shifted, the same cells would give 1.65 J/m², or less if those elements reacted in turn"]}, "run_times": ["structure search with the learned potential PET-MAD, 6 runs (230 to 263 atoms): 768 to 1,852 s each on 16 vCPUs (AMD EPYC, Intel Xeon).", "r²SCAN relaxation in our DFT code, 4 runs (230 to 263 atoms): 367 to 627 s each on 60 vCPUs (AMD EPYC, Intel Xeon).", "r²SCAN single point in our DFT code (230 atoms): 2,009 s on 60 vCPUs (Intel Xeon).", "r²SCAN single point in our DFT code, 3 runs (232 to 263 atoms): 261 to 410 s each on 60 vCPUs (Intel Xeon)."]}